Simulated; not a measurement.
{"material": "Ir in Pt at 450 K", "family": "solutes at the grain boundaries of a chip's metals", "design": {"metal": "Pt", "solute": "Ir", "kelvin": 450}, "subject": "A solute's segregation to high-angle grain boundaries of a metal", "method": "The DFT code: r²SCAN with PAW at 420 eV and Gaussian smearing of 0.2 eV, extrapolated to none, with spin where the host is Ni, and a starting spin on solutes that may keep one. One solute lies in a cube of 108 atoms, or at one of three high-angle boundaries in a periodic bicrystal of 88 to 100. The learned potential PET-OMat (or PET-MAD, for O and F in Ni) picks up to four sites at each, and DFT relaxes them. The boundaries' widths, the harmonic vibrations and the thermal expansion come from such a potential. White and Coghlan's isotherm combines the sites. Each energy is corrected, from DFT's stress, for the strain that the cell would release if the grain could swell or the boundary widen. The boundary's stiffness is the potential's.", "check_against_measurements": {"summary": "Fourteen pairs, eleven in Cu or Ni and one each in Al, Pt and Nb, were compared with tracer diffusion, Auger spectra, microanalysis and boundary energies (among them Divinski and co-workers' on Ag, Bi, Ge and Ni in Cu), whose methods can differ by 0.3 eV, and by 0.9 for Fe in Cu. The change between two solutes, which was tested only in Cu and Ni, was 0.28 eV off, against 0.46 for predicting no change (in Cu alone, 0.27 against 0.34), with 17 of 18 large changes in the right direction, and our values were on average 0.2 eV too strong, and up to 0.5, or 0.7 for Co in Nb, a metal that isn't offered because one of our boundaries in it is unsound. The measured values were about 0.6 of ours, so the error grows with the strength, and none stronger than −1.1 eV was checked outside Fe. In Fe, which isn't offered, ten pairs did worse than predicting no change (0.55 against 0.35). Six more pairs, whose measurements are probably only bounds, came out 0.2 to 0.7 eV stronger than those, and nothing checks a solute in Ag, the deepest site or the added volume. The clean boundaries' energies, which the reports print, failed a check against hot metals (0.92 J/m² in Cu, against 0.63).", "properties": {"free energy of segregation to the boundaries": {"bar": "missed, with an error in a change of 0.28 eV on the fourteen pairs that we picked after seeing the measurements and before calculating, which is just at the bar and beats the 0.46 of predicting no change, and of 0.47 eV, with 12 of 18 large changes in the right direction, under the rules as first written, where predicting no change gives 0.39", "least_change_taken_as_resolved": "0.55 eV"}}, "failed": {"a clean boundary's energy": "an error in a change of 0.60 in the logarithm, against a bar of 0.30 and 0.50 for predicting no change"}}, "limits": "Three ordered boundaries stand for a polycrystal's. The sites fill independently, so solutes neither attract nor repel one another, beyond their own images 7 to 10 Å away. Whether the solute would dissolve or precipitate isn't tested. A site is set aside if the boundary rebuilds around it and stays so without the solute. In the small cell one grain can slide about 1 Å towards a solute. Such sites are kept, and their number is rough. A solute with no preference comes out near −0.05 eV, since the sites that are counted can make several monolayers. A solute with spin starts from one state in each cell, and no lower one is sought. In test cells of non-magnetic metals, of which only Cu's had a grain boundary, other starts lowered none by more than 0.13 eV, except Co in Au (0.7 eV).", "values": [{"property": "volume that one dissolved atom adds", "value": -1.123, "unit": "Å³"}, {"property": "free energy of segregation to the boundaries", "value": -0.003, "unit": "eV"}, {"property": "segregation energy at the deepest site that was calculated", "value": -0.129, "unit": "eV"}], "free_energy_of_segregation_eV_by_kelvin": {"400": -0.005, "500": -0.003, "600": -0.002, "700": -0.004, "800": -0.005, "900": -0.007}, "report": "Pt is fcc here, with a = 3.940 Å and a bulk modulus of 272 GPa.\nIn the grain, Ir (in place of one Pt, 12 neighbours at 2.76 Å and the next at 3.95) changes the volume by -1.12 Å³, or -7% of one Pt atom's. The learned potential PET-OMat relaxed that cell, and r²SCAN's forces on it were too small to ask for a further step.\nThe energy to move one Ir from the grain to each site, without vibrations, so that a negative one attracts it. The learned potential PET-OMat picked and first relaxed these sites, and r²SCAN in the DFT code relaxed them further wherever its forces asked for that. A site's number names a place in that clean boundary, and is the same for every solute in this metal. Its count can take in other sites that are nearly alike.\n  Σ5(210) tilt, clean 0.95 J/m² at 0 K:\n    -0.12 eV, counted as 5.8 sites/nm² (in place of one Pt, 0.1 Å from site 1, 9 neighbours at 2.45–2.74 Å and the next at 3.24)\n    -0.05 eV, counted as 5.8 sites/nm² (in place of one Pt, 0.2 Å from site 2, 10 neighbours at 2.44–2.93 Å and the next at 3.76)\n    +0.04 eV, counted as 11.5 sites/nm² (in place of one Pt, 0.0 Å from site 6, 12 neighbours at 2.67–2.89 Å and the next at 3.90)\n    +0.15 eV, counted as 5.8 sites/nm² (interstitial, 10 neighbours at 2.48–2.84 Å and the next at 3.57)\n  Σ9(221) tilt, clean 0.64 J/m² at 0 K:\n    -0.01 eV, counted as 8.6 sites/nm² (in place of one Pt, 0.0 Å from site 1, with like sites only 2.79 Å apart, 10 neighbours at 2.58–2.78 Å and the next at 3.84)\n    +0.04 eV, counted as 12.9 sites/nm² (in place of one Pt, 0.0 Å from site 5, with like sites only 2.76 Å apart, 12 neighbours at 2.73–2.92 Å and the next at 3.83)\n    +0.04 eV, counted as 8.6 sites/nm² (in place of one Pt, 0.1 Å from site 2, with like sites only 2.79 Å apart, 11 neighbours at 2.71–2.80 Å and the next at 3.57)\n  Σ5(100) twist, clean 0.62 J/m² at 0 K:\n    -0.13 eV, counted as 2.6 sites/nm² (in place of one Pt, 0.0 Å from site 4, 12 neighbours at 2.74–2.75 Å and the next at 3.98)\n    +0.02 eV, counted as 20.6 sites/nm² (in place of one Pt, 0.0 Å from site 3, with like sites only 2.73 Å apart, 12 neighbours at 2.71–2.97 Å and the next at 3.91)\n    +0.06 eV, counted as 20.6 sites/nm² (in place of one Pt, 0.1 Å from site 1, with like sites only 2.56 Å apart, 10 neighbours at 2.53–2.82 Å and the next at 3.58)\nTo the three boundaries together, at 450 K and a quarter of a monolayer, the free energy of segregation is -0.00 eV. It would be -0.05 without the vibrations and thermal expansion, which are the learned potential's, on the structures that it relaxed.", "cells": [{"cell": "clean grain", "k_mesh": [6, 6, 6], "energy_eV": -1353972.806777636, "stress_GPa": [[-0.2623, 0.0, -0.0], [0.0, -0.2623, 0.0], [-0.0, 0.0, -0.2623]], "total_site_moment_bohr_magnetons": 0.0, "start_made_by": "the ideal lattice", "start_angstrom": {"symbols": ["Pt", "Pt", "Pt", "Pt", "Pt", "Pt", "Pt", "Pt", "Pt", "Pt", "Pt", "Pt", "Pt", "Pt", "Pt", "Pt", "Pt", "Pt", "Pt", "Pt", "Pt", "Pt", "Pt", "Pt", "Pt", "Pt", "Pt", "Pt", "Pt", "Pt", "Pt", "Pt", "Pt", "Pt", "Pt", "Pt", "Pt", "Pt", "Pt", "Pt", "Pt", "Pt", "Pt", "Pt", "Pt", "Pt", "Pt", "Pt", "Pt", "Pt", "Pt", "Pt", "Pt", "Pt", "Pt", "Pt", "Pt", "Pt", "Pt", "Pt", "Pt", "Pt", "Pt", "Pt", "Pt", "Pt", "Pt", "Pt", "Pt", "Pt", "Pt", "Pt", "Pt", "Pt", "Pt", "Pt", "Pt", "Pt", "Pt", "Pt", "Pt", "Pt", "Pt", "Pt", "Pt", "Pt", "Pt", "Pt", "Pt", "Pt", "Pt", "Pt", "Pt", "Pt", "Pt", "Pt", "Pt", "Pt", "Pt", "Pt", "Pt", "Pt", "Pt", "Pt", "Pt", "Pt", "Pt", "Pt"], "cell": [[11.8194, 0.0, 0.0], [0.0, 11.8194, 0.0], [0.0, 0.0, 11.8194]], "positions": [[0.0, 0.0, 0.0], [0.0, 1.9699, 1.9699], [1.9699, 0.0, 1.9699], [1.9699, 1.9699, 0.0], [0.0, 0.0, 3.9398], [0.0, 1.9699, 5.9097], [1.9699, 0.0, 5.9097], [1.9699, 1.9699, 3.9398], [0.0, 0.0, 7.8796], [0.0, 1.9699, 9.8495], [1.9699, 0.0, 9.8495], [1.9699, 1.9699, 7.8796], [0.0, 3.9398, 0.0], [0.0, 5.9097, 1.9699], [1.9699, 3.9398, 1.9699], [1.9699, 5.9097, 0.0], [0.0, 3.9398, 3.9398], [0.0, 5.9097, 5.9097], [1.9699, 3.9398, 5.9097], [1.9699, 5.9097, 3.9398], [0.0, 3.9398, 7.8796], [0.0, 5.9097, 9.8495], [1.9699, 3.9398, 9.8495], [1.9699, 5.9097, 7.8796], [0.0, 7.8796, 0.0], [0.0, 9.8495, 1.9699], [1.9699, 7.8796, 1.9699], [1.9699, 9.8495, 0.0], [0.0, 7.8796, 3.9398], [0.0, 9.8495, 5.9097], [1.9699, 7.8796, 5.9097], [1.9699, 9.8495, 3.9398], [0.0, 7.8796, 7.8796], [0.0, 9.8495, 9.8495], [1.9699, 7.8796, 9.8495], [1.9699, 9.8495, 7.8796], [3.9398, 0.0, 0.0], [3.9398, 1.9699, 1.9699], [5.9097, 0.0, 1.9699], [5.9097, 1.9699, 0.0], [3.9398, 0.0, 3.9398], [3.9398, 1.9699, 5.9097], [5.9097, 0.0, 5.9097], [5.9097, 1.9699, 3.9398], [3.9398, 0.0, 7.8796], [3.9398, 1.9699, 9.8495], [5.9097, 0.0, 9.8495], [5.9097, 1.9699, 7.8796], [3.9398, 3.9398, 0.0], [3.9398, 5.9097, 1.9699], [5.9097, 3.9398, 1.9699], [5.9097, 5.9097, 0.0], [3.9398, 3.9398, 3.9398], [3.9398, 5.9097, 5.9097], [5.9097, 3.9398, 5.9097], [5.9097, 5.9097, 3.9398], [3.9398, 3.9398, 7.8796], [3.9398, 5.9097, 9.8495], [5.9097, 3.9398, 9.8495], [5.9097, 5.9097, 7.8796], [3.9398, 7.8796, 0.0], [3.9398, 9.8495, 1.9699], [5.9097, 7.8796, 1.9699], [5.9097, 9.8495, 0.0], [3.9398, 7.8796, 3.9398], [3.9398, 9.8495, 5.9097], [5.9097, 7.8796, 5.9097], [5.9097, 9.8495, 3.9398], [3.9398, 7.8796, 7.8796], [3.9398, 9.8495, 9.8495], [5.9097, 7.8796, 9.8495], [5.9097, 9.8495, 7.8796], [7.8796, 0.0, 0.0], [7.8796, 1.9699, 1.9699], [9.8495, 0.0, 1.9699], [9.8495, 1.9699, 0.0], [7.8796, 0.0, 3.9398], [7.8796, 1.9699, 5.9097], [9.8495, 0.0, 5.9097], [9.8495, 1.9699, 3.9398], [7.8796, 0.0, 7.8796], [7.8796, 1.9699, 9.8495], [9.8495, 0.0, 9.8495], [9.8495, 1.9699, 7.8796], [7.8796, 3.9398, 0.0], [7.8796, 5.9097, 1.9699], [9.8495, 3.9398, 1.9699], [9.8495, 5.9097, 0.0], [7.8796, 3.9398, 3.9398], [7.8796, 5.9097, 5.9097], [9.8495, 3.9398, 5.9097], [9.8495, 5.9097, 3.9398], [7.8796, 3.9398, 7.8796], [7.8796, 5.9097, 9.8495], [9.8495, 3.9398, 9.8495], [9.8495, 5.9097, 7.8796], [7.8796, 7.8796, 0.0], [7.8796, 9.8495, 1.9699], [9.8495, 7.8796, 1.9699], [9.8495, 9.8495, 0.0], [7.8796, 7.8796, 3.9398], [7.8796, 9.8495, 5.9097], [9.8495, 7.8796, 5.9097], [9.8495, 9.8495, 3.9398], [7.8796, 7.8796, 7.8796], [7.8796, 9.8495, 9.8495], [9.8495, 7.8796, 9.8495], [9.8495, 9.8495, 7.8796]]}, "relaxed_by_dft_angstrom": {"symbols": ["Pt", "Pt", "Pt", "Pt", "Pt", "Pt", "Pt", "Pt", "Pt", "Pt", "Pt", "Pt", "Pt", "Pt", "Pt", "Pt", "Pt", "Pt", "Pt", "Pt", "Pt", "Pt", "Pt", "Pt", "Pt", "Pt", "Pt", "Pt", "Pt", "Pt", "Pt", "Pt", "Pt", "Pt", "Pt", "Pt", "Pt", "Pt", "Pt", "Pt", "Pt", "Pt", "Pt", "Pt", "Pt", "Pt", "Pt", "Pt", "Pt", "Pt", "Pt", "Pt", "Pt", "Pt", "Pt", "Pt", "Pt", "Pt", "Pt", "Pt", "Pt", "Pt", "Pt", "Pt", "Pt", "Pt", "Pt", "Pt", "Pt", "Pt", "Pt", "Pt", "Pt", "Pt", "Pt", "Pt", "Pt", "Pt", "Pt", "Pt", "Pt", "Pt", "Pt", "Pt", "Pt", "Pt", "Pt", "Pt", "Pt", "Pt", "Pt", "Pt", "Pt", "Pt", "Pt", "Pt", "Pt", "Pt", "Pt", "Pt", "Pt", "Pt", "Pt", "Pt", "Pt", "Pt", "Pt", "Pt"], "cell": [[11.8194, 0.0, 0.0], [0.0, 11.8194, 0.0], [0.0, 0.0, 11.8194]], "positions": [[-0.0, -0.0, -0.0], [-0.0, 1.9699, 1.9699], [1.9699, -0.0, 1.9699], [1.9699, 1.9699, -0.0], [-0.0, -0.0, 3.9398], [-0.0, 1.9699, 5.9097], [1.9699, -0.0, 5.9097], [1.9699, 1.9699, 3.9398], [-0.0, -0.0, 7.8796], [-0.0, 1.9699, 9.8495], [1.9699, -0.0, 9.8495], [1.9699, 1.9699, 7.8796], [-0.0, 3.9398, -0.0], [-0.0, 5.9097, 1.9699], [1.9699, 3.9398, 1.9699], [1.9699, 5.9097, -0.0], [-0.0, 3.9398, 3.9398], [-0.0, 5.9097, 5.9097], [1.9699, 3.9398, 5.9097], [1.9699, 5.9097, 3.9398], [-0.0, 3.9398, 7.8796], [-0.0, 5.9097, 9.8495], [1.9699, 3.9398, 9.8495], [1.9699, 5.9097, 7.8796], [-0.0, 7.8796, -0.0], [-0.0, 9.8495, 1.9699], [1.9699, 7.8796, 1.9699], [1.9699, 9.8495, -0.0], [-0.0, 7.8796, 3.9398], [-0.0, 9.8495, 5.9097], [1.9699, 7.8796, 5.9097], [1.9699, 9.8495, 3.9398], [-0.0, 7.8796, 7.8796], [-0.0, 9.8495, 9.8495], [1.9699, 7.8796, 9.8495], [1.9699, 9.8495, 7.8796], [3.9398, -0.0, -0.0], [3.9398, 1.9699, 1.9699], [5.9097, -0.0, 1.9699], [5.9097, 1.9699, -0.0], [3.9398, -0.0, 3.9398], [3.9398, 1.9699, 5.9097], [5.9097, -0.0, 5.9097], [5.9097, 1.9699, 3.9398], [3.9398, -0.0, 7.8796], [3.9398, 1.9699, 9.8495], [5.9097, -0.0, 9.8495], [5.9097, 1.9699, 7.8796], [3.9398, 3.9398, -0.0], [3.9398, 5.9097, 1.9699], [5.9097, 3.9398, 1.9699], [5.9097, 5.9097, -0.0], [3.9398, 3.9398, 3.9398], [3.9398, 5.9097, 5.9097], [5.9097, 3.9398, 5.9097], [5.9097, 5.9097, 3.9398], [3.9398, 3.9398, 7.8796], [3.9398, 5.9097, 9.8495], [5.9097, 3.9398, 9.8495], [5.9097, 5.9097, 7.8796], [3.9398, 7.8796, -0.0], [3.9398, 9.8495, 1.9699], [5.9097, 7.8796, 1.9699], [5.9097, 9.8495, -0.0], [3.9398, 7.8796, 3.9398], [3.9398, 9.8495, 5.9097], [5.9097, 7.8796, 5.9097], [5.9097, 9.8495, 3.9398], [3.9398, 7.8796, 7.8796], [3.9398, 9.8495, 9.8495], [5.9097, 7.8796, 9.8495], [5.9097, 9.8495, 7.8796], [7.8796, -0.0, -0.0], [7.8796, 1.9699, 1.9699], [9.8495, -0.0, 1.9699], [9.8495, 1.9699, -0.0], [7.8796, -0.0, 3.9398], [7.8796, 1.9699, 5.9097], [9.8495, -0.0, 5.9097], [9.8495, 1.9699, 3.9398], [7.8796, -0.0, 7.8796], [7.8796, 1.9699, 9.8495], [9.8495, -0.0, 9.8495], [9.8495, 1.9699, 7.8796], [7.8796, 3.9398, -0.0], [7.8796, 5.9097, 1.9699], [9.8495, 3.9398, 1.9699], [9.8495, 5.9097, -0.0], [7.8796, 3.9398, 3.9398], [7.8796, 5.9097, 5.9097], [9.8495, 3.9398, 5.9097], [9.8495, 5.9097, 3.9398], [7.8796, 3.9398, 7.8796], [7.8796, 5.9097, 9.8495], [9.8495, 3.9398, 9.8495], [9.8495, 5.9097, 7.8796], [7.8796, 7.8796, -0.0], [7.8796, 9.8495, 1.9699], [9.8495, 7.8796, 1.9699], [9.8495, 9.8495, -0.0], [7.8796, 7.8796, 3.9398], [7.8796, 9.8495, 5.9097], [9.8495, 7.8796, 5.9097], [9.8495, 9.8495, 3.9398], [7.8796, 7.8796, 7.8796], [7.8796, 9.8495, 9.8495], [9.8495, 7.8796, 9.8495], [9.8495, 9.8495, 7.8796]]}}, {"cell": "grain with one Ir", "site": "in place of one Pt, 12 neighbours at 2.76 Å and the next at 3.95", "energy_from_the_grain_eV": 0.0, "k_mesh": [6, 6, 6], "energy_eV": -1353384.4754786498, "stress_GPa": [[-0.0775, 0.0, -0.0], [0.0, -0.0775, -0.0], [-0.0, -0.0, -0.0775]], "total_site_moment_bohr_magnetons": 0.0, "start_made_by": "relaxation in the learned potential PET-OMat", "start_angstrom": {"symbols": ["Ir", "Pt", "Pt", "Pt", "Pt", "Pt", "Pt", "Pt", "Pt", "Pt", "Pt", "Pt", "Pt", "Pt", "Pt", "Pt", "Pt", "Pt", "Pt", "Pt", "Pt", "Pt", "Pt", "Pt", "Pt", "Pt", "Pt", "Pt", "Pt", "Pt", "Pt", "Pt", "Pt", "Pt", "Pt", "Pt", "Pt", "Pt", "Pt", "Pt", "Pt", "Pt", "Pt", "Pt", "Pt", "Pt", "Pt", "Pt", "Pt", "Pt", "Pt", "Pt", "Pt", "Pt", "Pt", "Pt", "Pt", "Pt", "Pt", "Pt", "Pt", "Pt", "Pt", "Pt", "Pt", "Pt", "Pt", "Pt", "Pt", "Pt", "Pt", "Pt", "Pt", "Pt", "Pt", "Pt", "Pt", "Pt", "Pt", "Pt", "Pt", "Pt", "Pt", "Pt", "Pt", "Pt", "Pt", "Pt", "Pt", "Pt", "Pt", "Pt", "Pt", "Pt", "Pt", "Pt", "Pt", "Pt", "Pt", "Pt", "Pt", "Pt", "Pt", "Pt", "Pt", "Pt", "Pt", "Pt"], "cell": [[11.8194, 0.0, 0.0], [0.0, 11.8194, 0.0], [0.0, 0.0, 11.8194]], "positions": [[0.001142, 0.002503, 0.005775], [0.001142, 1.956798, 1.96007], [1.955436, 0.002503, 1.96007], [1.955436, 1.956798, 0.005775], [0.001142, 0.002503, 3.951223], [0.001142, 1.973726, 5.915475], [1.972365, 0.002503, 5.915475], [1.969403, 1.970765, 3.943325], [0.001142, 0.002503, 7.879727], [0.001142, 1.956798, 9.87088], [1.955436, 0.002503, 9.87088], [1.969403, 1.970765, 7.887625], [0.001142, 3.947951, 0.005775], [0.001142, 5.912203, 1.976998], [1.969403, 3.940053, 1.974037], [1.972365, 5.912203, 0.005775], [0.001142, 3.934353, 3.937625], [0.001142, 5.912203, 5.915475], [1.968275, 3.942464, 5.915475], [1.968275, 5.912203, 3.945736], [0.001142, 3.934353, 7.893325], [0.001142, 5.912203, 9.853952], [1.969403, 3.940053, 9.856913], [1.968275, 5.912203, 7.885214], [0.001142, 7.876456, 0.005775], [0.001142, 9.867608, 1.96007], [1.969403, 7.884353, 1.974037], [1.955436, 9.867608, 0.005775], [0.001142, 7.890053, 3.937625], [0.001142, 9.85068, 5.915475], [1.968275, 7.881943, 5.915475], [1.969403, 9.853641, 3.943325], [0.001142, 7.890053, 7.893325], [0.001142, 9.867608, 9.87088], [1.969403, 7.884353, 9.856913], [1.969403, 9.853641, 7.887625], [3.946589, 0.002503, 0.005775], [3.938691, 1.970765, 1.974037], [5.910842, 0.002503, 1.976998], [5.910842, 1.973726, 0.005775], [3.932991, 0.002503, 3.937625], [3.941102, 1.969637, 5.915475], [5.910842, 0.002503, 5.915475], [5.910842, 1.969637, 3.945736], [3.932991, 0.002503, 7.893325], [3.938691, 1.970765, 9.856913], [5.910842, 0.002503, 9.853952], [5.910842, 1.969637, 7.885214], [3.932991, 3.934353, 0.005775], [3.941102, 5.912203, 1.972909], [5.910842, 3.942464, 1.972909], [5.910842, 5.912203, 0.005775], [3.940382, 3.941744, 3.945016], [3.93981, 5.912203, 5.915475], [5.910842, 3.941172, 5.915475], [5.910842, 5.912203, 3.944444], [3.940382, 3.941744, 7.885935], [3.941102, 5.912203, 9.858041], [5.910842, 3.942464, 9.858041], [5.910842, 5.912203, 7.886506], [3.932991, 7.890053, 0.005775], [3.938691, 9.853641, 1.974037], [5.910842, 7.881943, 1.972909], [5.910842, 9.85068, 0.005775], [3.940382, 7.882663, 3.945016], [3.941102, 9.854769, 5.915475], [5.910842, 7.883235, 5.915475], [5.910842, 9.854769, 3.945736], [3.940382, 7.882663, 7.885935], [3.938691, 9.853641, 9.856913], [5.910842, 7.881943, 9.858041], [5.910842, 9.854769, 7.885214], [7.875094, 0.002503, 0.005775], [7.882992, 1.970765, 1.974037], [9.866247, 0.002503, 1.96007], [9.866247, 1.956798, 0.005775], [7.888692, 0.002503, 3.937625], [7.880581, 1.969637, 5.915475], [9.849318, 0.002503, 5.915475], [9.85228, 1.970765, 3.943325], [7.888692, 0.002503, 7.893325], [7.882992, 1.970765, 9.856913], [9.866247, 0.002503, 9.87088], [9.85228, 1.970765, 7.887625], [7.888692, 3.934353, 0.005775], [7.880581, 5.912203, 1.972909], [9.85228, 3.940053, 1.974037], [9.849318, 5.912203, 0.005775], [7.881301, 3.941744, 3.945016], [7.881873, 5.912203, 5.915475], [9.853408, 3.942464, 5.915475], [9.853408, 5.912203, 3.945736], [7.881301, 3.941744, 7.885935], [7.880581, 5.912203, 9.858041], [9.85228, 3.940053, 9.856913], [9.853408, 5.912203, 7.885214], [7.888692, 7.890053, 0.005775], [7.882992, 9.853641, 1.974037], [9.85228, 7.884353, 1.974037], [9.866247, 9.867608, 0.005775], [7.881301, 7.882663, 3.945016], [7.880581, 9.854769, 5.915475], [9.853408, 7.881943, 5.915475], [9.85228, 9.853641, 3.943325], [7.881301, 7.882663, 7.885935], [7.882992, 9.853641, 9.856913], [9.85228, 7.884353, 9.856913], [9.85228, 9.853641, 7.887625]]}, "relaxed_by_dft_angstrom": {"symbols": ["Ir", "Pt", "Pt", "Pt", "Pt", "Pt", "Pt", "Pt", "Pt", "Pt", "Pt", "Pt", "Pt", "Pt", "Pt", "Pt", "Pt", "Pt", "Pt", "Pt", "Pt", "Pt", "Pt", "Pt", "Pt", "Pt", "Pt", "Pt", "Pt", "Pt", "Pt", "Pt", "Pt", "Pt", "Pt", "Pt", "Pt", "Pt", "Pt", "Pt", "Pt", "Pt", "Pt", "Pt", "Pt", "Pt", "Pt", "Pt", "Pt", "Pt", "Pt", "Pt", "Pt", "Pt", "Pt", "Pt", "Pt", "Pt", "Pt", "Pt", "Pt", "Pt", "Pt", "Pt", "Pt", "Pt", "Pt", "Pt", "Pt", "Pt", "Pt", "Pt", "Pt", "Pt", "Pt", "Pt", "Pt", "Pt", "Pt", "Pt", "Pt", "Pt", "Pt", "Pt", "Pt", "Pt", "Pt", "Pt", "Pt", "Pt", "Pt", "Pt", "Pt", "Pt", "Pt", "Pt", "Pt", "Pt", "Pt", "Pt", "Pt", "Pt", "Pt", "Pt", "Pt", "Pt", "Pt", "Pt"], "cell": [[11.8194, 0.0, 0.0], [0.0, 11.8194, 0.0], [0.0, 0.0, 11.8194]], "positions": [[0.001142, 0.002503, 0.005775], [0.001142, 1.956798, 1.96007], [1.955436, 0.002503, 1.96007], [1.955436, 1.956798, 0.005775], [0.001142, 0.002503, 3.951223], [0.001142, 1.973726, 5.915475], [1.972365, 0.002503, 5.915475], [1.969404, 1.970765, 3.943325], [0.001142, 0.002503, 7.879727], [0.001142, 1.956798, 9.87088], [1.955436, 0.002503, 9.87088], [1.969404, 1.970765, 7.887625], [0.001142, 3.947951, 0.005775], [0.001142, 5.912203, 1.976998], [1.969404, 3.940053, 1.974037], [1.972365, 5.912203, 0.005775], [0.001142, 3.934353, 3.937625], [0.001142, 5.912203, 5.915475], [1.968276, 3.942464, 5.915475], [1.968276, 5.912203, 3.945736], [0.001142, 3.934353, 7.893325], [0.001142, 5.912203, 9.853952], [1.969404, 3.940053, 9.856913], [1.968276, 5.912203, 7.885214], [0.001142, 7.876455, 0.005775], [0.001142, 9.867608, 1.96007], [1.969404, 7.884353, 1.974037], [1.955436, 9.867608, 0.005775], [0.001142, 7.890053, 3.937625], [0.001142, 9.85068, 5.915475], [1.968276, 7.881942, 5.915475], [1.969404, 9.853641, 3.943325], [0.001142, 7.890053, 7.893325], [0.001142, 9.867608, 9.87088], [1.969404, 7.884353, 9.856913], [1.969404, 9.853641, 7.887625], [3.946589, 0.002503, 0.005775], [3.938692, 1.970765, 1.974037], [5.910842, 0.002503, 1.976998], [5.910842, 1.973726, 0.005775], [3.932992, 0.002503, 3.937625], [3.941102, 1.969637, 5.915475], [5.910842, 0.002503, 5.915475], [5.910842, 1.969637, 3.945736], [3.932992, 0.002503, 7.893325], [3.938692, 1.970765, 9.856913], [5.910842, 0.002503, 9.853952], [5.910842, 1.969637, 7.885214], [3.932992, 3.934353, 0.005775], [3.941102, 5.912203, 1.972909], [5.910842, 3.942464, 1.972909], [5.910842, 5.912203, 0.005775], [3.940382, 3.941744, 3.945016], [3.93981, 5.912203, 5.915475], [5.910842, 3.941172, 5.915475], [5.910842, 5.912203, 3.944444], [3.940382, 3.941744, 7.885935], [3.941102, 5.912203, 9.858041], [5.910842, 3.942464, 9.858041], [5.910842, 5.912203, 7.886506], [3.932992, 7.890053, 0.005775], [3.938692, 9.853641, 1.974037], [5.910842, 7.881942, 1.972909], [5.910842, 9.85068, 0.005775], [3.940382, 7.882663, 3.945016], [3.941102, 9.854769, 5.915475], [5.910842, 7.883234, 5.915475], [5.910842, 9.854769, 3.945736], [3.940382, 7.882663, 7.885935], [3.938692, 9.853641, 9.856913], [5.910842, 7.881942, 9.858041], [5.910842, 9.854769, 7.885214], [7.875094, 0.002503, 0.005775], [7.882992, 1.970765, 1.974037], [9.866247, 0.002503, 1.96007], [9.866247, 1.956798, 0.005775], [7.888692, 0.002503, 3.937625], [7.880581, 1.969637, 5.915475], [9.849318, 0.002503, 5.915475], [9.85228, 1.970765, 3.943325], [7.888692, 0.002503, 7.893325], [7.882992, 1.970765, 9.856913], [9.866247, 0.002503, 9.87088], [9.85228, 1.970765, 7.887625], [7.888692, 3.934353, 0.005775], [7.880581, 5.912203, 1.972909], [9.85228, 3.940053, 1.974037], [9.849318, 5.912203, 0.005775], [7.881301, 3.941744, 3.945016], [7.881873, 5.912203, 5.915475], [9.853408, 3.942464, 5.915475], [9.853408, 5.912203, 3.945736], [7.881301, 3.941744, 7.885935], [7.880581, 5.912203, 9.858041], [9.85228, 3.940053, 9.856913], [9.853408, 5.912203, 7.885214], [7.888692, 7.890053, 0.005775], [7.882992, 9.853641, 1.974037], [9.85228, 7.884353, 1.974037], [9.866247, 9.867608, 0.005775], [7.881301, 7.882663, 3.945016], [7.880581, 9.854769, 5.915475], [9.853408, 7.881942, 5.915475], [9.85228, 9.853641, 3.943325], [7.881301, 7.882663, 7.885935], [7.882992, 9.853641, 9.856913], [9.85228, 7.884353, 9.856913], [9.85228, 9.853641, 7.887625]]}}, {"cell": "clean Σ5(210) tilt boundary", "k_mesh": [4, 4, 2], "energy_eV": -1103228.8338448205, "stress_GPa": [[5.284, 0.005, -0.0001], [0.005, 3.7323, -0.0756], [-0.0001, -0.0756, -1.5503]], "total_site_moment_bohr_magnetons": 0.0, "start_made_by": "relaxation in the learned potential PET-OMat", "start_angstrom": {"symbols": ["Pt", "Pt", "Pt", "Pt", "Pt", "Pt", "Pt", "Pt", "Pt", "Pt", "Pt", "Pt", "Pt", "Pt", "Pt", "Pt", "Pt", "Pt", "Pt", "Pt", "Pt", "Pt", "Pt", "Pt", "Pt", "Pt", "Pt", "Pt", "Pt", "Pt", "Pt", "Pt", "Pt", "Pt", "Pt", "Pt", "Pt", "Pt", "Pt", "Pt", "Pt", "Pt", "Pt", "Pt", "Pt", "Pt", "Pt", "Pt", "Pt", "Pt", "Pt", "Pt", "Pt", "Pt", "Pt", "Pt", "Pt", "Pt", "Pt", "Pt", "Pt", "Pt", "Pt", "Pt", "Pt", "Pt", "Pt", "Pt", "Pt", "Pt", "Pt", "Pt", "Pt", "Pt", "Pt", "Pt", "Pt", "Pt", "Pt", "Pt", "Pt", "Pt", "Pt", "Pt", "Pt", "Pt", "Pt", "Pt"], "cell": [[7.8796, 0.0, 0.0], [0.0, 8.809661, 0.0], [1.9699, 1.321449, 20.163874]], "positions": [[4.420425, 8.940608, 15.567156], [6.389138, 1.971275, 16.802819], [4.419363, 3.713237, 17.410833], [4.419332, 9.838997, 18.395701], [6.389177, 2.865525, 19.31274], [0.479443, 7.724606, 0.01131], [2.449308, 0.690646, 0.873755], [4.419154, 2.526835, 1.790793], [4.419123, 8.652595, 2.775661], [2.449347, 1.584896, 3.383676], [2.44816, 7.830054, 4.619339], [2.450258, 1.742711, 14.331318], [4.420389, 3.486267, 13.748027], [2.449947, 5.22453, 12.743186], [2.449637, 2.652631, 11.829232], [4.419395, 4.417099, 10.988842], [8.359043, 1.778086, 10.093247], [2.449191, 3.543902, 9.197652], [4.418948, 5.308371, 8.357262], [4.418639, 2.736472, 7.443308], [2.448196, 4.474734, 6.438467], [2.448428, 1.81346, 5.855177], [6.390325, 4.535777, 15.567156], [8.359038, 6.376106, 16.802819], [6.389263, 8.118067, 17.410833], [6.389232, 5.434167, 18.395701], [8.359077, 7.270356, 19.31274], [2.449343, 3.319776, 0.01131], [4.419208, 5.095476, 0.873755], [6.389054, 6.931665, 1.790793], [6.389023, 4.247765, 2.775661], [4.419247, 5.989726, 3.383676], [4.41806, 3.425224, 4.619339], [4.420158, 6.147541, 14.331318], [6.390289, 7.891098, 13.748027], [4.419847, 9.62936, 12.743186], [4.419537, 7.057461, 11.829232], [6.389295, 8.82193, 10.988842], [2.449343, 6.182916, 10.093247], [4.419091, 7.948732, 9.197652], [6.388848, 0.90354, 8.357262], [6.388539, 7.141302, 7.443308], [4.418096, 8.879565, 6.438467], [4.418328, 6.21829, 5.855177], [8.360225, 8.940608, 15.567156], [2.449338, 1.971275, 16.802819], [8.359163, 3.713237, 17.410833], [8.359132, 9.838997, 18.395701], [2.449377, 2.865525, 19.31274], [4.419243, 7.724606, 0.01131], [6.389108, 0.690646, 0.873755], [0.479354, 2.526835, 1.790793], [0.479323, 8.652595, 2.775661], [6.389147, 1.584896, 3.383676], [6.38796, 7.830054, 4.619339], [6.390058, 1.742711, 14.331318], [8.360189, 3.486267, 13.748027], [6.389747, 5.22453, 12.743186], [6.389437, 2.652631, 11.829232], [8.359195, 4.417099, 10.988842], [4.419243, 1.778086, 10.093247], [6.388991, 3.543902, 9.197652], [8.358748, 5.308371, 8.357262], [8.358439, 2.736472, 7.443308], [6.387996, 4.474734, 6.438467], [6.388228, 1.81346, 5.855177], [2.450525, 4.535777, 15.567156], [4.419238, 6.376106, 16.802819], [2.449463, 8.118067, 17.410833], [2.449432, 5.434167, 18.395701], [4.419277, 7.270356, 19.31274], [6.389143, 3.319776, 0.01131], [0.479408, 5.095476, 0.873755], [2.449254, 6.931665, 1.790793], [2.449223, 4.247765, 2.775661], [0.479447, 5.989726, 3.383676], [0.47826, 3.425224, 4.619339], [8.359958, 6.147541, 14.331318], [2.450489, 7.891098, 13.748027], [8.359647, 9.62936, 12.743186], [8.359337, 7.057461, 11.829232], [2.449495, 8.82193, 10.988842], [6.389143, 6.182916, 10.093247], [8.358891, 7.948732, 9.197652], [2.449048, 0.90354, 8.357262], [2.448739, 7.141302, 7.443308], [8.357896, 8.879565, 6.438467], [8.358128, 6.21829, 5.855177]]}, "relaxed_by_dft_angstrom": {"symbols": ["Pt", "Pt", "Pt", "Pt", "Pt", "Pt", "Pt", "Pt", "Pt", "Pt", "Pt", "Pt", "Pt", "Pt", "Pt", "Pt", "Pt", "Pt", "Pt", "Pt", "Pt", "Pt", "Pt", "Pt", "Pt", "Pt", "Pt", "Pt", "Pt", "Pt", "Pt", "Pt", "Pt", "Pt", "Pt", "Pt", "Pt", "Pt", "Pt", "Pt", "Pt", "Pt", "Pt", "Pt", "Pt", "Pt", "Pt", "Pt", "Pt", "Pt", "Pt", "Pt", "Pt", "Pt", "Pt", "Pt", "Pt", "Pt", "Pt", "Pt", "Pt", "Pt", "Pt", "Pt", "Pt", "Pt", "Pt", "Pt", "Pt", "Pt", "Pt", "Pt", "Pt", "Pt", "Pt", "Pt", "Pt", "Pt", "Pt", "Pt", "Pt", "Pt", "Pt", "Pt", "Pt", "Pt", "Pt", "Pt"], "cell": [[7.8796, 0.0, 0.0], [0.0, 8.809661, 0.0], [1.9699, 1.321449, 20.163874]], "positions": [[4.418885, 8.900562, 15.565268], [6.38922, 1.964491, 16.80086], [4.419169, 3.714616, 17.413106], [4.419176, 9.846449, 18.402788], [6.389084, 2.867283, 19.309547], [0.479443, 7.724607, 0.01131], [2.449401, 0.688888, 0.876948], [4.41931, 2.519383, 1.783707], [4.419316, 8.651215, 2.773388], [2.449265, 1.59168, 3.385634], [2.449701, 7.8701, 4.621226], [2.449333, 1.714236, 14.336395], [4.419274, 3.464528, 13.737968], [2.449259, 5.21137, 12.732208], [2.449268, 2.638514, 11.83629], [4.41917, 4.408812, 10.97956], [8.359043, 1.778085, 10.093247], [2.449416, 3.552189, 9.206934], [4.419317, 5.322488, 8.350204], [4.419327, 2.749631, 7.454286], [2.449311, 4.496473, 6.448527], [2.449353, 1.841935, 5.8501], [6.388785, 4.495732, 15.565268], [8.35912, 6.369321, 16.80086], [6.389069, 8.119447, 17.413106], [6.389076, 5.441619, 18.402788], [8.358984, 7.272113, 19.309547], [2.449343, 3.319776, 0.01131], [4.419301, 5.093718, 0.876948], [6.38921, 6.924213, 1.783707], [6.389216, 4.246385, 2.773388], [4.419165, 5.99651, 3.385634], [4.419601, 3.465269, 4.621226], [4.419233, 6.119067, 14.336395], [6.389174, 7.869359, 13.737968], [4.419159, 9.616201, 12.732208], [4.419168, 7.043344, 11.83629], [6.38907, 8.813643, 10.97956], [2.449343, 6.182916, 10.093247], [4.419316, 7.95702, 9.206934], [6.389217, 0.917657, 8.350204], [6.389227, 7.154462, 7.454286], [4.419211, 8.901304, 6.448527], [4.419253, 6.246765, 5.8501], [8.358685, 8.900562, 15.565268], [2.44942, 1.964491, 16.80086], [8.358969, 3.714616, 17.413106], [8.358976, 9.846449, 18.402788], [2.449284, 2.867283, 19.309547], [4.419243, 7.724607, 0.01131], [6.389201, 0.688888, 0.876948], [0.47951, 2.519383, 1.783707], [0.479516, 8.651215, 2.773388], [6.389065, 1.59168, 3.385634], [6.389501, 7.8701, 4.621226], [6.389133, 1.714236, 14.336395], [8.359074, 3.464528, 13.737968], [6.389059, 5.21137, 12.732208], [6.389068, 2.638514, 11.83629], [8.35897, 4.408812, 10.97956], [4.419243, 1.778085, 10.093247], [6.389216, 3.552189, 9.206934], [8.359117, 5.322488, 8.350204], [8.359127, 2.749631, 7.454286], [6.389111, 4.496473, 6.448527], [6.389153, 1.841935, 5.8501], [2.448985, 4.495732, 15.565268], [4.41932, 6.369321, 16.80086], [2.449269, 8.119447, 17.413106], [2.449276, 5.441619, 18.402788], [4.419184, 7.272113, 19.309547], [6.389143, 3.319776, 0.01131], [0.479501, 5.093718, 0.876948], [2.44941, 6.924213, 1.783707], [2.449416, 4.246385, 2.773388], [0.479365, 5.99651, 3.385634], [0.479801, 3.465269, 4.621226], [8.359033, 6.119067, 14.336395], [2.449374, 7.869359, 13.737968], [8.358959, 9.616201, 12.732208], [8.358968, 7.043344, 11.83629], [2.44927, 8.813643, 10.97956], [6.389143, 6.182916, 10.093247], [8.359116, 7.95702, 9.206934], [2.449417, 0.917657, 8.350204], [2.449427, 7.154462, 7.454286], [8.359011, 8.901304, 6.448527], [8.359053, 6.246765, 5.8501]]}}, {"cell": "Σ5(210) tilt boundary with one Ir", "site": "in place of one Pt, 0.1 Å from site 1, 9 neighbours at 2.45–2.74 Å and the next at 3.24", "energy_from_the_grain_eV": -0.119, "k_mesh": [4, 4, 2], "energy_eV": -1102640.6202167186, "stress_GPa": [[5.4322, 0.0058, -0.0054], [0.0058, 3.8973, -0.1244], [-0.0054, -0.1244, -1.2425]], "total_site_moment_bohr_magnetons": 0.0, "start_made_by": "relaxation in the learned potential PET-OMat", "start_angstrom": {"symbols": ["Pt", "Pt", "Pt", "Pt", "Pt", "Pt", "Pt", "Pt", "Pt", "Pt", "Pt", "Pt", "Pt", "Pt", "Pt", "Pt", "Pt", "Pt", "Pt", "Pt", "Pt", "Ir", "Pt", "Pt", "Pt", "Pt", "Pt", "Pt", "Pt", "Pt", "Pt", "Pt", "Pt", "Pt", "Pt", "Pt", "Pt", "Pt", "Pt", "Pt", "Pt", "Pt", "Pt", "Pt", "Pt", "Pt", "Pt", "Pt", "Pt", "Pt", "Pt", "Pt", "Pt", "Pt", "Pt", "Pt", "Pt", "Pt", "Pt", "Pt", "Pt", "Pt", "Pt", "Pt", "Pt", "Pt", "Pt", "Pt", "Pt", "Pt", "Pt", "Pt", "Pt", "Pt", "Pt", "Pt", "Pt", "Pt", "Pt", "Pt", "Pt", "Pt", "Pt", "Pt", "Pt", "Pt", "Pt", "Pt"], "cell": [[7.8796, 0.0, 0.0], [0.0, 8.809661, 0.0], [1.9699, 1.321449, 20.163874]], "positions": [[4.419314, 8.901041, 15.569241], [6.394177, 1.947023, 16.811059], [4.422832, 3.694227, 17.421169], [4.422553, 9.828287, 18.414439], [6.387093, 2.843639, 19.325753], [0.486793, 7.701921, 0.02319], [2.452662, 0.668761, 0.920629], [4.407392, 2.484905, 1.802386], [4.427941, 8.616358, 2.780947], [2.451462, 1.517039, 3.482056], [2.448489, 7.804759, 4.60938], [2.446126, 1.735244, 14.345902], [4.414875, 3.490664, 13.744824], [2.44616, 5.241669, 12.745087], [2.446286, 2.663774, 11.848008], [4.415851, 4.438616, 10.993578], [8.360485, 1.808885, 10.09213], [2.447021, 3.586511, 9.229496], [4.426128, 5.342793, 8.362296], [4.410779, 2.77173, 7.452289], [2.446621, 4.532975, 6.46012], [2.447741, 1.977167, 5.898105], [6.388737, 4.49819, 15.570935], [8.363271, 6.35202, 16.807645], [6.390248, 8.101081, 17.419777], [6.393391, 5.419575, 18.410504], [8.362599, 7.25067, 19.318865], [2.452946, 3.295165, 0.017565], [4.420213, 5.064021, 0.883574], [6.392146, 6.887772, 1.799757], [6.391641, 4.214963, 2.787498], [4.417761, 5.95101, 3.397319], [4.389721, 3.418054, 4.629698], [4.418181, 6.152315, 14.338052], [6.386999, 7.899497, 13.731799], [4.414817, 9.642198, 12.731409], [4.417146, 7.073488, 11.832479], [6.386491, 8.84478, 10.971278], [2.446682, 6.214581, 10.100181], [4.417842, 7.987233, 9.191924], [6.387245, 0.945096, 8.342007], [6.386898, 7.209427, 7.448889], [4.343536, 8.956463, 6.402443], [4.438354, 6.276798, 5.858702], [8.356414, 8.904625, 15.573532], [2.452725, 1.948245, 16.813554], [8.361563, 3.696124, 17.42527], [8.362065, 9.826287, 18.414419], [2.458603, 2.844338, 19.32683], [4.418701, 7.701767, 0.023301], [6.392746, 0.660421, 0.882836], [0.497, 2.485625, 1.802207], [0.475145, 8.615806, 2.7816], [6.392371, 1.576293, 3.381437], [6.388245, 7.901276, 4.643419], [6.384807, 1.740336, 14.341423], [8.357202, 3.490243, 13.745847], [6.38635, 5.237286, 12.737558], [6.38656, 2.664504, 11.838356], [8.356553, 4.43876, 10.993583], [4.413082, 1.808643, 10.092233], [6.386823, 3.567789, 9.199588], [8.347721, 5.342668, 8.362279], [8.363689, 2.771571, 7.451801], [6.38728, 4.511611, 6.447041], [6.386538, 1.838754, 5.845696], [2.447755, 4.500007, 15.573357], [4.422861, 6.346902, 16.806591], [2.453786, 8.101707, 17.419749], [2.451194, 5.419857, 18.411047], [4.422831, 7.251241, 19.313066], [6.392361, 3.295899, 0.02578], [0.485769, 5.064399, 0.883657], [2.452188, 6.888252, 1.789559], [2.452367, 4.200752, 2.774702], [0.487563, 5.950189, 3.397603], [0.509306, 3.417166, 4.62904], [8.353345, 6.151717, 14.339081], [2.445673, 7.897652, 13.731958], [8.357219, 9.642755, 12.732208], [8.35569, 7.073753, 11.833237], [2.446407, 8.847684, 10.956776], [6.38682, 6.210332, 10.091283], [8.35567, 7.987234, 9.191865], [2.447122, 0.944253, 8.318899], [2.447397, 7.148229, 7.457942], [8.430653, 8.956891, 6.40291], [8.334893, 6.277283, 5.858708]]}, "relaxed_by_dft_angstrom": {"symbols": ["Pt", "Pt", "Pt", "Pt", "Pt", "Pt", "Pt", "Pt", "Pt", "Pt", "Pt", "Pt", "Pt", "Pt", "Pt", "Pt", "Pt", "Pt", "Pt", "Pt", "Pt", "Ir", "Pt", "Pt", "Pt", "Pt", "Pt", "Pt", "Pt", "Pt", "Pt", "Pt", "Pt", "Pt", "Pt", "Pt", "Pt", "Pt", "Pt", "Pt", "Pt", "Pt", "Pt", "Pt", "Pt", "Pt", "Pt", "Pt", "Pt", "Pt", "Pt", "Pt", "Pt", "Pt", "Pt", "Pt", "Pt", "Pt", "Pt", "Pt", "Pt", "Pt", "Pt", "Pt", "Pt", "Pt", "Pt", "Pt", "Pt", "Pt", "Pt", "Pt", "Pt", "Pt", "Pt", "Pt", "Pt", "Pt", "Pt", "Pt", "Pt", "Pt", "Pt", "Pt", "Pt", "Pt", "Pt", "Pt"], "cell": [[7.8796, 0.0, 0.0], [0.0, 8.809661, 0.0], [1.9699, 1.321449, 20.163874]], "positions": [[4.417478, 8.88371, 15.564849], [6.391359, 1.935773, 16.81388], [4.420872, 3.684409, 17.425379], [4.422451, 9.823123, 18.414007], [6.38891, 2.843034, 19.324846], [0.485926, 7.703218, 0.021558], [2.451896, 0.673826, 0.913426], [4.407281, 2.493313, 1.80507], [4.429465, 8.62546, 2.779813], [2.451577, 1.529908, 3.471115], [2.449631, 7.802568, 4.601142], [2.447703, 1.739268, 14.344551], [4.416724, 3.493534, 13.745929], [2.446445, 5.241694, 12.743988], [2.446586, 2.664443, 11.845708], [4.418831, 4.438318, 10.995601], [8.359985, 1.809731, 10.091531], [2.447057, 3.584372, 9.227274], [4.424982, 5.342649, 8.367169], [4.40796, 2.769054, 7.447559], [2.447537, 4.525438, 6.461571], [2.448168, 1.96365, 5.88298], [6.390095, 4.489002, 15.573033], [8.360986, 6.3372, 16.809548], [6.389127, 8.091336, 17.418407], [6.391092, 5.415118, 18.413841], [8.361683, 7.247931, 19.314764], [2.452041, 3.296103, 0.024031], [4.419003, 5.071029, 0.883939], [6.391691, 6.895973, 1.792405], [6.391174, 4.222316, 2.780318], [4.421928, 5.961822, 3.397765], [4.39533, 3.433985, 4.633653], [4.415268, 6.154613, 14.336795], [6.388584, 7.90054, 13.733457], [4.416857, 9.644097, 12.732726], [4.417344, 7.07364, 11.831576], [6.386895, 8.844864, 10.973462], [2.446622, 6.215252, 10.097547], [4.420323, 7.988876, 9.190357], [6.387151, 0.945483, 8.343497], [6.38721, 7.205342, 7.450381], [4.355835, 8.953054, 6.39572], [4.433993, 6.274364, 5.862324], [8.359865, 8.891352, 15.572713], [2.453504, 1.933658, 16.814394], [8.361714, 3.685192, 17.427707], [8.361412, 9.820507, 18.41459], [2.454872, 2.843104, 19.324837], [4.418126, 7.7033, 0.021487], [6.39189, 0.668052, 0.88551], [0.496558, 2.493254, 1.80506], [0.473286, 8.625081, 2.780109], [6.391682, 1.583848, 3.388139], [6.389533, 7.892031, 4.642267], [6.385469, 1.740532, 14.344665], [8.357272, 3.491853, 13.746439], [6.387192, 5.236875, 12.744567], [6.386867, 2.662583, 11.840933], [8.3544, 4.438325, 10.995398], [4.413498, 1.809555, 10.09197], [6.386849, 3.567617, 9.202975], [8.348863, 5.342704, 8.366808], [8.366812, 2.769281, 7.446836], [6.387424, 4.519138, 6.453219], [6.387207, 1.851989, 5.852013], [2.447901, 4.487883, 15.572668], [4.423427, 6.332974, 16.807643], [2.45341, 8.089909, 17.420363], [2.452843, 5.415349, 18.412912], [4.421921, 7.249304, 19.313282], [6.391881, 3.298712, 0.026546], [0.484918, 5.070743, 0.883821], [2.451822, 6.897348, 1.791988], [2.451615, 4.212483, 2.78195], [0.481827, 5.961188, 3.397745], [0.504255, 3.433111, 4.633343], [8.357662, 6.153173, 14.339269], [2.445499, 7.902187, 13.726946], [8.356508, 9.644642, 12.733939], [8.355911, 7.073832, 11.832696], [2.446447, 8.84661, 10.956814], [6.387077, 6.211698, 10.09543], [8.353544, 7.988865, 9.19008], [2.447251, 0.94274, 8.316739], [2.447605, 7.156488, 7.454264], [8.419487, 8.953328, 6.39552], [8.340536, 6.274684, 5.86213]]}}, {"cell": "Σ5(210) tilt boundary with one Ir", "site": "in place of one Pt, 0.2 Å from site 2, 10 neighbours at 2.44–2.93 Å and the next at 3.76", "energy_from_the_grain_eV": -0.05, "k_mesh": [4, 4, 2], "energy_eV": -1102640.5520219184, "stress_GPa": [[5.4485, 0.0156, -0.0067], [0.0156, 3.9251, 0.2263], [-0.0067, 0.2263, -1.3267]], "total_site_moment_bohr_magnetons": 0.0, "start_made_by": "relaxation in the learned potential PET-OMat", "start_angstrom": {"symbols": ["Pt", "Pt", "Pt", "Pt", "Pt", "Pt", "Pt", "Pt", "Pt", "Pt", "Pt", "Pt", "Pt", "Pt", "Pt", "Pt", "Pt", "Pt", "Pt", "Pt", "Pt", "Pt", "Pt", "Pt", "Pt", "Pt", "Pt", "Pt", "Pt", "Pt", "Pt", "Pt", "Pt", "Pt", "Pt", "Pt", "Pt", "Pt", "Pt", "Pt", "Pt", "Pt", "Pt", "Pt", "Pt", "Pt", "Pt", "Pt", "Pt", "Pt", "Pt", "Pt", "Pt", "Pt", "Pt", "Pt", "Pt", "Pt", "Pt", "Pt", "Pt", "Pt", "Pt", "Pt", "Pt", "Pt", "Pt", "Ir", "Pt", "Pt", "Pt", "Pt", "Pt", "Pt", "Pt", "Pt", "Pt", "Pt", "Pt", "Pt", "Pt", "Pt", "Pt", "Pt", "Pt", "Pt", "Pt", "Pt"], "cell": [[7.8796, 0.0, 0.0], [0.0, 8.809661, 0.0], [1.9699, 1.321449, 20.163874]], "positions": [[4.419295, 8.884512, 15.572104], [6.407426, 1.839738, 16.8169], [4.424887, 3.598252, 17.410227], [4.425066, 9.77706, 18.415923], [6.398825, 2.785794, 19.32276], [0.483747, 7.638192, 0.001698], [2.455763, 0.60236, 0.890438], [4.423452, 2.436893, 1.800308], [4.423562, 8.566274, 2.767494], [2.456082, 1.506984, 3.403178], [2.447801, 7.855082, 4.624247], [2.447018, 1.836811, 14.345526], [4.413894, 3.584996, 13.753295], [2.457347, 5.303603, 12.754056], [2.448, 2.724728, 11.841535], [4.413855, 4.489922, 10.98822], [8.354047, 1.856089, 10.097429], [2.444614, 3.625009, 9.212775], [4.415249, 5.386878, 8.355859], [4.416326, 2.809403, 7.459436], [2.445377, 4.556066, 6.452882], [2.444264, 1.904456, 5.853682], [6.357199, 4.563001, 15.588499], [8.365924, 6.266953, 16.805625], [6.3443, 7.974453, 17.385009], [6.379474, 5.349716, 18.409854], [8.365027, 7.181276, 19.305137], [2.455381, 3.229659, 0.03753], [4.424519, 5.009324, 0.88304], [6.394716, 6.840651, 1.7801], [6.394721, 4.164646, 2.772092], [4.426209, 5.923649, 3.394023], [4.419669, 3.457946, 4.6266], [4.414383, 6.285465, 14.398211], [6.397306, 7.983876, 13.723052], [4.413741, 9.713231, 12.744476], [4.413995, 7.124555, 11.853947], [6.380068, 8.897205, 10.982058], [2.447497, 6.26056, 10.103287], [4.414909, 8.029263, 9.205112], [6.384842, 0.980966, 8.350176], [6.384568, 7.213683, 7.458357], [4.415029, 8.959607, 6.437327], [4.415077, 6.301701, 5.850496], [8.358504, 8.897141, 15.581192], [2.444653, 1.839727, 16.816937], [8.364675, 3.60438, 17.410399], [8.364682, 9.730236, 18.40596], [2.452442, 2.78602, 19.322954], [4.426884, 7.637873, 0.001409], [6.395422, 0.609665, 0.880008], [0.486572, 2.436775, 1.800888], [0.484687, 8.567757, 2.76676], [6.394738, 1.511778, 3.395327], [6.389712, 7.853545, 4.619342], [6.378478, 1.836764, 14.34569], [8.353768, 3.577798, 13.760725], [6.37066, 5.303176, 12.753177], [6.380043, 2.724194, 11.841693], [8.353771, 4.488227, 10.995114], [4.414812, 1.854996, 10.092935], [6.38446, 3.625167, 9.213077], [8.354361, 5.387198, 8.36092], [8.354125, 2.809422, 7.461365], [6.385323, 4.555306, 6.451561], [6.385435, 1.901482, 5.848906], [2.481091, 4.563032, 15.589555], [4.424711, 6.169652, 16.844834], [2.503776, 7.975345, 17.385612], [2.470194, 5.350063, 18.410777], [4.424793, 7.186095, 19.291682], [6.395421, 3.242374, 0.000767], [0.486412, 5.009866, 0.88443], [2.455275, 6.832389, 1.771102], [2.453299, 4.166117, 2.785381], [0.485414, 5.926473, 3.395687], [0.477588, 3.461844, 4.628631], [8.352283, 6.225897, 14.332965], [2.43148, 7.983128, 13.723638], [8.353905, 9.720068, 12.744217], [8.353851, 7.127331, 11.833805], [2.447929, 8.897309, 10.982399], [6.381431, 6.260602, 10.102998], [8.354072, 8.029659, 9.208743], [2.445131, 0.980652, 8.352269], [2.446111, 7.212897, 7.45994], [8.355269, 8.958595, 6.443737], [8.354622, 6.300976, 5.853694]]}, "relaxed_by_dft_angstrom": {"symbols": ["Pt", "Pt", "Pt", "Pt", "Pt", "Pt", "Pt", "Pt", "Pt", "Pt", "Pt", "Pt", "Pt", "Pt", "Pt", "Pt", "Pt", "Pt", "Pt", "Pt", "Pt", "Pt", "Pt", "Pt", "Pt", "Pt", "Pt", "Pt", "Pt", "Pt", "Pt", "Pt", "Pt", "Pt", "Pt", "Pt", "Pt", "Pt", "Pt", "Pt", "Pt", "Pt", "Pt", "Pt", "Pt", "Pt", "Pt", "Pt", "Pt", "Pt", "Pt", "Pt", "Pt", "Pt", "Pt", "Pt", "Pt", "Pt", "Pt", "Pt", "Pt", "Pt", "Pt", "Pt", "Pt", "Pt", "Pt", "Ir", "Pt", "Pt", "Pt", "Pt", "Pt", "Pt", "Pt", "Pt", "Pt", "Pt", "Pt", "Pt", "Pt", "Pt", "Pt", "Pt", "Pt", "Pt", "Pt", "Pt"], "cell": [[7.8796, 0.0, 0.0], [0.0, 8.809661, 0.0], [1.9699, 1.321449, 20.163874]], "positions": [[4.419688, 8.845702, 15.576781], [6.402889, 1.837485, 16.817712], [4.42323, 3.607684, 17.410562], [4.424328, 9.771732, 18.416855], [6.396192, 2.787167, 19.319298], [0.482313, 7.642205, 0.011095], [2.454173, 0.608376, 0.886174], [4.424512, 2.44144, 1.80128], [4.423695, 8.573452, 2.773632], [2.453835, 1.511401, 3.397293], [2.449244, 7.853438, 4.627128], [2.44664, 1.829484, 14.345648], [4.415568, 3.577015, 13.759493], [2.456624, 5.298643, 12.750674], [2.448307, 2.71985, 11.841942], [4.414728, 4.486518, 10.990063], [8.354953, 1.857354, 10.094315], [2.446646, 3.626509, 9.210648], [4.416145, 5.389402, 8.358116], [4.415798, 2.814644, 7.45528], [2.445262, 4.560839, 6.450433], [2.445566, 1.907306, 5.850333], [6.366467, 4.545554, 15.592297], [8.364101, 6.255358, 16.808159], [6.35452, 7.97558, 17.393076], [6.375975, 5.349964, 18.406025], [8.363865, 7.180838, 19.307324], [2.454317, 3.234406, 0.037926], [4.422589, 5.01273, 0.881488], [6.394037, 6.846364, 1.786483], [6.393358, 4.172655, 2.773993], [4.422747, 5.929987, 3.392138], [4.422431, 3.458826, 4.627338], [4.414362, 6.260844, 14.378959], [6.396355, 7.979779, 13.721432], [4.415063, 9.711279, 12.748081], [4.414989, 7.123343, 11.847913], [6.380806, 8.896738, 10.981169], [2.447173, 6.261659, 10.101204], [4.415387, 8.031602, 9.202795], [6.384052, 0.984011, 8.351785], [6.384605, 7.218545, 7.458024], [4.414821, 8.963661, 6.434825], [4.4171, 6.30193, 5.850799], [8.358838, 8.887385, 15.579629], [2.446829, 1.83683, 16.817762], [8.363338, 3.595579, 17.417583], [8.363705, 9.728642, 18.410952], [2.452074, 2.786919, 19.319289], [4.426237, 7.641981, 0.011171], [6.393938, 0.613523, 0.87854], [0.483722, 2.441654, 1.801153], [0.482473, 8.57365, 2.772893], [6.394309, 1.519941, 3.393756], [6.389956, 7.859431, 4.626254], [6.382123, 1.829357, 14.345657], [8.355127, 3.575968, 13.754717], [6.373471, 5.298608, 12.750657], [6.381278, 2.720035, 11.841926], [8.354709, 4.484591, 10.992898], [4.414908, 1.857263, 10.092258], [6.383685, 3.626115, 9.210722], [8.354242, 5.389454, 8.362544], [8.355849, 2.813996, 7.458702], [6.386916, 4.55848, 6.449251], [6.3864, 1.902192, 5.850108], [2.471907, 4.544004, 15.592444], [4.423679, 6.191673, 16.821779], [2.490912, 7.975595, 17.394465], [2.471701, 5.349951, 18.406905], [4.424062, 7.187102, 19.290758], [6.394219, 3.24667, 0.008203], [0.485848, 5.013288, 0.882826], [2.45397, 6.842015, 1.777777], [2.452734, 4.17019, 2.785795], [0.485786, 5.931115, 3.394833], [0.477236, 3.460499, 4.629246], [8.354705, 6.222007, 14.334266], [2.434929, 7.980315, 13.721472], [8.354571, 9.717862, 12.742523], [8.354665, 7.124056, 11.836027], [2.448862, 8.896406, 10.98125], [6.382865, 6.261679, 10.101487], [8.354852, 8.032195, 9.208852], [2.446723, 0.983218, 8.351902], [2.447192, 7.216821, 7.458276], [8.357268, 8.963519, 6.445045], [8.35445, 6.304402, 5.854643]]}}, {"cell": "Σ5(210) tilt boundary with one Ir", "site": "in place of one Pt, 0.0 Å from site 6, 12 neighbours at 2.67–2.89 Å and the next at 3.90", "energy_from_the_grain_eV": 0.038, "k_mesh": [4, 4, 2], "energy_eV": -1102640.4644934929, "stress_GPa": [[5.4121, 0.0013, -0.0083], [0.0013, 3.9305, -0.0838], [-0.0083, -0.0838, -1.3348]], "total_site_moment_bohr_magnetons": 0.0, "start_made_by": "relaxation in the learned potential PET-OMat", "start_angstrom": {"symbols": ["Pt", "Pt", "Pt", "Pt", "Pt", "Pt", "Pt", "Pt", "Pt", "Pt", "Pt", "Pt", "Pt", "Pt", "Pt", "Pt", "Pt", "Pt", "Pt", "Ir", "Pt", "Pt", "Pt", "Pt", "Pt", "Pt", "Pt", "Pt", "Pt", "Pt", "Pt", "Pt", "Pt", "Pt", "Pt", "Pt", "Pt", "Pt", "Pt", "Pt", "Pt", "Pt", "Pt", "Pt", "Pt", "Pt", "Pt", "Pt", "Pt", "Pt", "Pt", "Pt", "Pt", "Pt", "Pt", "Pt", "Pt", "Pt", "Pt", "Pt", "Pt", "Pt", "Pt", "Pt", "Pt", "Pt", "Pt", "Pt", "Pt", "Pt", "Pt", "Pt", "Pt", "Pt", "Pt", "Pt", "Pt", "Pt", "Pt", "Pt", "Pt", "Pt", "Pt", "Pt", "Pt", "Pt", "Pt", "Pt"], "cell": [[7.8796, 0.0, 0.0], [0.0, 8.809661, 0.0], [1.9699, 1.321449, 20.163874]], "positions": [[4.41742, 8.904185, 15.571414], [6.392609, 1.97013, 16.802191], [4.421199, 3.720499, 17.420866], [4.421472, 9.853034, 18.408103], [6.391874, 2.872597, 19.31457], [0.481965, 7.729299, 0.018381], [2.453303, 0.694844, 0.883115], [4.421164, 2.526983, 1.797739], [4.421819, 8.658949, 2.775639], [2.444347, 1.596018, 3.391048], [2.449603, 7.888178, 4.634582], [2.447702, 1.71711, 14.337207], [4.416879, 3.469763, 13.746991], [2.448967, 5.213636, 12.7429], [2.444864, 2.640637, 11.834663], [4.417034, 4.405659, 10.994598], [8.356945, 1.780346, 10.086046], [2.464632, 3.538632, 9.19133], [4.418179, 5.290261, 8.348319], [4.419303, 2.721634, 7.455054], [2.480598, 4.491246, 6.475024], [2.464747, 1.854227, 5.85708], [6.388027, 4.502284, 15.572743], [8.36307, 6.373157, 16.80582], [6.391928, 8.125812, 17.417922], [6.391772, 5.448672, 18.412724], [8.360989, 7.276979, 19.316106], [2.452413, 3.325822, 0.021953], [4.422211, 5.098572, 0.889613], [6.389933, 6.929027, 1.792155], [6.388566, 4.251403, 2.791567], [4.421266, 6.000296, 3.395647], [4.419448, 3.46055, 4.659359], [4.416045, 6.129743, 14.34572], [6.385142, 7.876558, 13.731959], [4.416421, 9.627268, 12.719569], [4.416406, 7.043886, 11.841828], [6.385084, 8.811695, 10.972918], [2.451051, 6.168842, 10.099687], [4.417229, 7.937175, 9.213722], [6.378271, 0.916645, 8.34726], [6.394534, 7.148143, 7.465798], [4.417085, 8.915206, 6.48064], [4.418651, 6.277777, 5.855906], [8.35731, 8.90149, 15.565375], [2.451854, 1.970917, 16.802943], [8.360604, 3.720188, 17.42128], [8.361381, 9.852267, 18.407439], [2.452174, 2.871842, 19.315955], [4.422024, 7.729043, 0.016585], [6.390962, 0.69461, 0.882646], [0.481926, 2.530021, 1.792879], [0.481287, 8.655398, 2.778251], [6.398876, 1.597139, 3.389949], [6.389893, 7.891096, 4.636295], [6.384832, 1.716188, 14.336673], [8.356174, 3.469681, 13.740479], [6.38414, 5.214359, 12.742534], [6.389188, 2.640694, 11.834916], [8.35681, 4.402182, 10.977817], [4.417102, 1.78706, 10.074379], [6.370625, 3.538289, 9.1917], [8.357662, 5.311248, 8.360004], [8.357605, 2.744416, 7.453177], [6.356278, 4.490217, 6.474206], [6.371497, 1.851153, 5.856527], [2.445872, 4.504028, 15.573142], [4.421641, 6.374364, 16.810104], [2.450564, 8.126827, 17.418742], [2.451336, 5.447794, 18.412769], [4.422743, 7.277913, 19.318038], [6.391419, 3.325491, 0.022219], [0.481948, 5.099942, 0.886727], [2.452838, 6.929159, 1.792761], [2.453238, 4.250871, 2.791606], [0.481317, 6.009647, 3.393085], [0.478892, 3.494904, 4.647855], [8.355577, 6.128523, 14.339221], [2.447686, 7.876917, 13.733368], [8.356679, 9.61918, 12.726594], [8.357277, 7.038494, 11.833916], [2.448428, 8.811895, 10.97258], [6.383847, 6.169374, 10.099546], [8.357134, 7.960623, 9.207626], [2.456437, 0.917068, 8.347123], [2.442087, 7.148258, 7.465664], [8.359245, 8.899485, 6.445143], [8.358119, 6.225857, 5.859927]]}, "relaxed_by_dft_angstrom": {"symbols": ["Pt", "Pt", "Pt", "Pt", "Pt", "Pt", "Pt", "Pt", "Pt", "Pt", "Pt", "Pt", "Pt", "Pt", "Pt", "Pt", "Pt", "Pt", "Pt", "Ir", "Pt", "Pt", "Pt", "Pt", "Pt", "Pt", "Pt", "Pt", "Pt", "Pt", "Pt", "Pt", "Pt", "Pt", "Pt", "Pt", "Pt", "Pt", "Pt", "Pt", "Pt", "Pt", "Pt", "Pt", "Pt", "Pt", "Pt", "Pt", "Pt", "Pt", "Pt", "Pt", "Pt", "Pt", "Pt", "Pt", "Pt", "Pt", "Pt", "Pt", "Pt", "Pt", "Pt", "Pt", "Pt", "Pt", "Pt", "Pt", "Pt", "Pt", "Pt", "Pt", "Pt", "Pt", "Pt", "Pt", "Pt", "Pt", "Pt", "Pt", "Pt", "Pt", "Pt", "Pt", "Pt", "Pt", "Pt", "Pt"], "cell": [[7.8796, 0.0, 0.0], [0.0, 8.809661, 0.0], [1.9699, 1.321449, 20.163874]], "positions": [[4.41742, 8.904185, 15.571414], [6.392609, 1.97013, 16.802191], [4.421199, 3.720499, 17.420866], [4.421472, 9.853034, 18.408103], [6.391874, 2.872597, 19.31457], [0.481965, 7.729299, 0.018381], [2.453303, 0.694844, 0.883115], [4.421164, 2.526983, 1.797739], [4.421819, 8.658949, 2.775639], [2.444347, 1.596018, 3.391048], [2.449603, 7.888178, 4.634582], [2.447702, 1.71711, 14.337207], [4.416879, 3.469763, 13.746991], [2.448967, 5.213636, 12.7429], [2.444864, 2.640637, 11.834663], [4.417034, 4.405659, 10.994598], [8.356945, 1.780346, 10.086046], [2.464632, 3.538632, 9.19133], [4.418179, 5.290261, 8.348319], [4.419303, 2.721634, 7.455054], [2.480598, 4.491246, 6.475024], [2.464747, 1.854227, 5.85708], [6.388027, 4.502284, 15.572743], [8.36307, 6.373157, 16.80582], [6.391928, 8.125812, 17.417922], [6.391772, 5.448672, 18.412724], [8.360989, 7.276979, 19.316106], [2.452413, 3.325822, 0.021953], [4.422211, 5.098572, 0.889613], [6.389933, 6.929027, 1.792155], [6.388566, 4.251403, 2.791567], [4.421266, 6.000296, 3.395647], [4.419448, 3.46055, 4.659359], [4.416045, 6.129743, 14.34572], [6.385142, 7.876558, 13.731959], [4.416421, 9.627268, 12.719569], [4.416406, 7.043886, 11.841828], [6.385084, 8.811695, 10.972918], [2.451051, 6.168842, 10.099687], [4.417229, 7.937175, 9.213722], [6.378271, 0.916645, 8.34726], [6.394534, 7.148143, 7.465798], [4.417085, 8.915206, 6.48064], [4.418651, 6.277777, 5.855906], [8.35731, 8.90149, 15.565375], [2.451854, 1.970917, 16.802943], [8.360604, 3.720188, 17.42128], [8.361381, 9.852267, 18.407439], [2.452174, 2.871842, 19.315955], [4.422024, 7.729043, 0.016585], [6.390962, 0.69461, 0.882646], [0.481926, 2.530021, 1.792879], [0.481287, 8.655398, 2.778251], [6.398876, 1.597139, 3.389949], [6.389893, 7.891096, 4.636295], [6.384832, 1.716188, 14.336673], [8.356174, 3.469681, 13.740479], [6.38414, 5.214359, 12.742534], [6.389188, 2.640694, 11.834916], [8.35681, 4.402182, 10.977817], [4.417102, 1.78706, 10.074379], [6.370625, 3.538289, 9.1917], [8.357662, 5.311248, 8.360004], [8.357605, 2.744416, 7.453177], [6.356278, 4.490217, 6.474206], [6.371497, 1.851153, 5.856527], [2.445872, 4.504028, 15.573142], [4.421641, 6.374364, 16.810104], [2.450564, 8.126827, 17.418742], [2.451336, 5.447794, 18.412769], [4.422743, 7.277913, 19.318038], [6.391419, 3.325491, 0.022219], [0.481948, 5.099942, 0.886727], [2.452838, 6.929159, 1.792761], [2.453238, 4.250871, 2.791606], [0.481317, 6.009647, 3.393085], [0.478892, 3.494904, 4.647855], [8.355577, 6.128523, 14.339221], [2.447686, 7.876917, 13.733368], [8.356679, 9.61918, 12.726594], [8.357277, 7.038494, 11.833916], [2.448428, 8.811895, 10.97258], [6.383847, 6.169374, 10.099546], [8.357134, 7.960623, 9.207626], [2.456437, 0.917068, 8.347123], [2.442087, 7.148258, 7.465664], [8.359245, 8.899485, 6.445143], [8.358119, 6.225857, 5.859927]]}}, {"cell": "Σ5(210) tilt boundary with one Ir", "site": "interstitial, 10 neighbours at 2.48–2.84 Å and the next at 3.57", "energy_from_the_grain_eV": 0.155, "k_mesh": [4, 4, 2], "energy_eV": -1115177.017080287, "stress_GPa": [[2.4583, 0.0035, -0.0053], [0.0035, 1.0457, -0.1339], [-0.0053, -0.1339, -4.2728]], "total_site_moment_bohr_magnetons": 0.0, "start_made_by": "relaxation in the learned potential PET-OMat", "start_angstrom": {"symbols": ["Pt", "Pt", "Pt", "Pt", "Pt", "Pt", "Pt", "Pt", "Pt", "Pt", "Pt", "Pt", "Pt", "Pt", "Pt", "Pt", "Pt", "Pt", "Pt", "Pt", "Pt", "Pt", "Pt", "Pt", "Pt", "Pt", "Pt", "Pt", "Pt", "Pt", "Pt", "Pt", "Pt", "Pt", "Pt", "Pt", "Pt", "Pt", "Pt", "Pt", "Pt", "Pt", "Pt", "Pt", "Pt", "Pt", "Pt", "Pt", "Pt", "Pt", "Pt", "Pt", "Pt", "Pt", "Pt", "Pt", "Pt", "Pt", "Pt", "Pt", "Pt", "Pt", "Pt", "Pt", "Pt", "Pt", "Pt", "Pt", "Pt", "Pt", "Pt", "Pt", "Pt", "Pt", "Pt", "Pt", "Pt", "Pt", "Pt", "Pt", "Pt", "Pt", "Pt", "Pt", "Pt", "Pt", "Pt", "Pt", "Ir"], "cell": [[7.8796, 0.0, 0.0], [0.0, 8.809661, 0.0], [1.9699, 1.321449, 20.163874]], "positions": [[4.467837, 8.854983, 15.606888], [6.391878, 1.986082, 16.836936], [4.486395, 3.888561, 17.391174], [4.400355, 10.044283, 18.504971], [6.392236, 3.019385, 19.322429], [0.484932, 7.828688, 0.095813], [2.480158, 0.803202, 0.955562], [4.422198, 2.645722, 1.838498], [4.420075, 8.774845, 2.855457], [2.436932, 1.725135, 3.419661], [2.447381, 7.875903, 4.632533], [2.442106, 1.583433, 14.425967], [4.372531, 3.357831, 13.656964], [2.444711, 5.163673, 12.687412], [2.444601, 2.535631, 11.850356], [4.414214, 4.295587, 10.938749], [8.356141, 1.683582, 10.084662], [2.445667, 3.453465, 9.204462], [4.416704, 5.243749, 8.336644], [4.416853, 2.675803, 7.459832], [2.446423, 4.428537, 6.470935], [2.448881, 1.774957, 5.875571], [6.385534, 4.162693, 15.37143], [8.770728, 6.427307, 16.777937], [6.396103, 8.319552, 17.78373], [6.39361, 5.609137, 18.33553], [8.408295, 7.35681, 19.315915], [2.484385, 3.408224, 0.064481], [4.423376, 5.207859, 0.862789], [6.39347, 7.023858, 1.808042], [6.391343, 4.365746, 2.806595], [4.425001, 6.098611, 3.379356], [4.414442, 3.48326, 4.648894], [4.41188, 6.051287, 14.278065], [6.382387, 7.837268, 13.470004], [4.378286, 9.531764, 12.714588], [4.390941, 6.941058, 11.75116], [6.384345, 8.725216, 10.923794], [2.445807, 6.083873, 10.044417], [4.415625, 7.879616, 9.165876], [6.385452, 0.837498, 8.326439], [6.383448, 7.085329, 7.431587], [4.421567, 8.834356, 6.433865], [4.410232, 6.170666, 5.84443], [8.298959, 8.8423, 15.596014], [2.459763, 2.189017, 16.851687], [8.298356, 3.881645, 17.390747], [8.385901, 10.049617, 18.504451], [2.455852, 2.928675, 19.404217], [4.422753, 7.867659, 0.121178], [6.367448, 0.801971, 0.951219], [0.484177, 2.631299, 1.822264], [0.4853, 8.766497, 2.825184], [6.409454, 1.716881, 3.409217], [6.390685, 7.868934, 4.628932], [6.383468, 1.616433, 14.345761], [8.395628, 3.359043, 13.656944], [6.383998, 5.100819, 12.659463], [6.384064, 2.519504, 11.831848], [8.354863, 4.294986, 10.941015], [4.413134, 1.683084, 10.084511], [6.384413, 3.451504, 9.194676], [8.353774, 5.240414, 8.343182], [8.353856, 2.675258, 7.457851], [6.385262, 4.435916, 6.461754], [6.381701, 1.792074, 5.859464], [2.442943, 4.402659, 15.423459], [3.99563, 6.430303, 16.772216], [2.445061, 8.434947, 17.494476], [2.449843, 5.417557, 18.583601], [4.378156, 7.354481, 19.309514], [6.362668, 3.406519, 0.066958], [0.484711, 5.19572, 0.917739], [2.453233, 7.022654, 1.808512], [2.454543, 4.368955, 2.804537], [0.48269, 6.108189, 3.3983], [0.482438, 3.4908, 4.651407], [8.355921, 6.053444, 14.280075], [2.445964, 7.801771, 13.706759], [8.389416, 9.531208, 12.714103], [8.378327, 6.940156, 11.75162], [2.444303, 8.720048, 10.93713], [6.384288, 6.086443, 10.05492], [8.354444, 7.878175, 9.166307], [2.444972, 0.839704, 8.341816], [2.44785, 7.093288, 7.433325], [8.350144, 8.837944, 6.437636], [8.360459, 6.174778, 5.85962], [6.382448, 6.815499, 15.809459]]}, "relaxed_by_dft_angstrom": {"symbols": ["Pt", "Pt", "Pt", "Pt", "Pt", "Pt", "Pt", "Pt", "Pt", "Pt", "Pt", "Pt", "Pt", "Pt", "Pt", "Pt", "Pt", "Pt", "Pt", "Pt", "Pt", "Pt", "Pt", "Pt", "Pt", "Pt", "Pt", "Pt", "Pt", "Pt", "Pt", "Pt", "Pt", "Pt", "Pt", "Pt", "Pt", "Pt", "Pt", "Pt", "Pt", "Pt", "Pt", "Pt", "Pt", "Pt", "Pt", "Pt", "Pt", "Pt", "Pt", "Pt", "Pt", "Pt", "Pt", "Pt", "Pt", "Pt", "Pt", "Pt", "Pt", "Pt", "Pt", "Pt", "Pt", "Pt", "Pt", "Pt", "Pt", "Pt", "Pt", "Pt", "Pt", "Pt", "Pt", "Pt", "Pt", "Pt", "Pt", "Pt", "Pt", "Pt", "Pt", "Pt", "Pt", "Pt", "Pt", "Pt", "Ir"], "cell": [[7.8796, 0.0, 0.0], [0.0, 8.809661, 0.0], [1.9699, 1.321449, 20.163874]], "positions": [[4.46779, 8.888311, 15.608559], [6.390921, 1.983349, 16.838785], [4.489942, 3.86682, 17.387868], [4.396707, 10.028819, 18.503733], [6.390083, 3.011201, 19.328729], [0.482587, 7.813579, 0.091121], [2.477837, 0.791644, 0.958703], [4.421516, 2.639601, 1.841289], [4.418444, 8.768353, 2.844507], [2.438393, 1.722323, 3.420277], [2.450116, 7.87076, 4.629161], [2.444501, 1.615884, 14.431581], [4.37572, 3.370019, 13.661439], [2.446189, 5.166477, 12.696453], [2.446164, 2.546414, 11.845372], [4.412125, 4.304998, 10.941617], [8.360669, 1.687953, 10.087737], [2.445707, 3.459575, 9.195321], [4.417114, 5.247684, 8.335988], [4.419817, 2.675503, 7.458246], [2.446652, 4.425783, 6.464772], [2.448531, 1.775049, 5.878957], [6.385962, 4.195816, 15.370195], [8.771034, 6.418672, 16.785828], [6.392695, 8.315572, 17.768378], [6.390859, 5.596142, 18.319377], [8.402162, 7.344117, 19.314574], [2.478878, 3.394122, 0.067287], [4.421314, 5.192356, 0.860869], [6.394321, 7.017659, 1.804035], [6.387332, 4.363107, 2.798728], [4.424241, 6.093932, 3.377805], [4.415864, 3.481046, 4.649569], [4.412128, 6.071766, 14.279761], [6.385394, 7.853998, 13.47819], [4.376211, 9.539453, 12.72309], [4.383811, 6.952056, 11.754985], [6.385238, 8.732873, 10.930626], [2.445789, 6.087582, 10.044079], [4.414526, 7.881931, 9.165141], [6.385425, 0.836878, 8.336467], [6.383319, 7.085082, 7.43055], [4.421933, 8.83174, 6.429036], [4.411058, 6.167763, 5.84651], [8.305569, 8.880825, 15.601065], [2.453517, 2.178904, 16.866384], [8.291005, 3.863831, 17.387456], [8.38627, 10.031768, 18.504104], [2.453687, 2.914732, 19.423992], [4.421147, 7.853309, 0.111269], [6.365881, 0.791607, 0.955049], [0.482167, 2.629652, 1.833727], [0.484503, 8.762111, 2.832547], [6.405093, 1.712461, 3.412461], [6.388261, 7.859901, 4.623682], [6.385256, 1.638705, 14.338805], [8.395369, 3.370569, 13.661609], [6.385024, 5.116794, 12.657984], [6.385047, 2.530068, 11.82751], [8.35853, 4.30405, 10.943642], [4.410148, 1.688288, 10.087546], [6.385501, 3.456533, 9.19446], [8.353801, 5.244319, 8.340684], [8.352056, 2.673225, 7.455692], [6.386448, 4.430095, 6.45716], [6.383282, 1.782193, 5.86673], [2.446126, 4.409917, 15.428664], [4.001824, 6.42069, 16.784153], [2.447218, 8.419899, 17.47046], [2.449403, 5.382711, 18.56459], [4.380747, 7.343444, 19.312364], [6.363723, 3.392742, 0.068098], [0.481799, 5.186713, 0.906094], [2.449026, 7.016194, 1.805909], [2.455316, 4.3673, 2.796683], [0.479626, 6.099639, 3.396301], [0.482724, 3.499124, 4.647498], [8.359679, 6.071392, 14.279643], [2.446516, 7.825572, 13.725402], [8.39463, 9.539659, 12.722046], [8.386772, 6.951626, 11.754386], [2.445441, 8.725125, 10.939146], [6.384972, 6.094675, 10.055897], [8.356618, 7.881226, 9.163948], [2.44585, 0.842756, 8.342243], [2.448851, 7.092699, 7.429141], [8.350867, 8.833426, 6.429999], [8.360555, 6.172921, 5.860403], [6.385866, 6.805645, 15.803548]]}}, {"cell": "clean Σ9(221) tilt boundary", "k_mesh": [4, 4, 2], "energy_eV": -1203525.8249037806, "stress_GPa": [[3.3946, -0.0, -0.0], [-0.0, 2.3259, 0.1208], [-0.0, 0.1208, -1.2792]], "total_site_moment_bohr_magnetons": 0.0, "start_made_by": "relaxation in the learned potential PET-OMat", "start_angstrom": {"symbols": ["Pt", "Pt", "Pt", "Pt", "Pt", "Pt", "Pt", "Pt", "Pt", "Pt", "Pt", "Pt", "Pt", "Pt", "Pt", "Pt", "Pt", "Pt", "Pt", "Pt", "Pt", "Pt", "Pt", "Pt", "Pt", "Pt", "Pt", "Pt", "Pt", "Pt", "Pt", "Pt", "Pt", "Pt", "Pt", "Pt", "Pt", "Pt", "Pt", "Pt", "Pt", "Pt", "Pt", "Pt", "Pt", "Pt", "Pt", "Pt", "Pt", "Pt", "Pt", "Pt", "Pt", "Pt", "Pt", "Pt", "Pt", "Pt", "Pt", "Pt", "Pt", "Pt", "Pt", "Pt", "Pt", "Pt", "Pt", "Pt", "Pt", "Pt", "Pt", "Pt", "Pt", "Pt", "Pt", "Pt", "Pt", "Pt", "Pt", "Pt", "Pt", "Pt", "Pt", "Pt", "Pt", "Pt", "Pt", "Pt", "Pt", "Pt", "Pt", "Pt", "Pt", "Pt", "Pt", "Pt"], "cell": [[8.357578, -0.0, -0.0], [-0.0, 8.357578, -0.0], [0.0, -0.835758, 21.700238]], "positions": [[0.687233, 4.968288, 16.364785], [2.080163, 0.817056, 17.518938], [0.687233, 3.093377, 18.173391], [2.080163, 5.440417, 18.677649], [0.687233, -0.65236, 19.332204], [2.080163, 1.646918, 20.132494], [0.687233, 4.044079, 20.742742], [2.080163, 6.387118, 21.317211], [0.687233, 1.113119, 0.409642], [2.080163, 3.456158, 0.984111], [0.687233, 5.853319, 1.594359], [2.080163, 8.152597, 2.394649], [0.687233, 2.059821, 3.049204], [2.080163, 4.40686, 3.553462], [0.687233, 6.683182, 4.207915], [2.080163, 2.531949, 5.362068], [2.080163, 7.262632, 15.732146], [0.687233, 1.244306, 15.19602], [2.080163, 3.504013, 14.542173], [0.687233, 5.818249, 13.769785], [2.080163, -0.184557, 13.14174], [0.687233, 2.145994, 12.554243], [2.080163, 4.441418, 11.825982], [0.687233, 6.758152, 11.163267], [2.080163, 0.742085, 10.563586], [0.687233, 3.058819, 9.900871], [2.080163, 5.354244, 9.17261], [0.687233, 7.684794, 8.585113], [2.080163, 1.681988, 7.957068], [0.687233, 3.996224, 7.18468], [2.080163, 6.255931, 6.530833], [0.687233, 0.237605, 5.994707], [3.473093, 4.968288, 16.364785], [4.866022, 0.817056, 17.518938], [3.473093, 3.093377, 18.173391], [4.866022, 5.440417, 18.677649], [3.473093, -0.65236, 19.332204], [4.866022, 1.646918, 20.132494], [3.473093, 4.044079, 20.742742], [4.866022, 6.387118, 21.317211], [3.473093, 1.113119, 0.409642], [4.866022, 3.456158, 0.984111], [3.473093, 5.853319, 1.594359], [4.866022, 8.152597, 2.394649], [3.473093, 2.059821, 3.049204], [4.866022, 4.40686, 3.553462], [3.473093, 6.683182, 4.207915], [4.866022, 2.531949, 5.362068], [4.866022, 7.262632, 15.732146], [3.473093, 1.244306, 15.19602], [4.866022, 3.504013, 14.542173], [3.473093, 5.818249, 13.769785], [4.866022, -0.184557, 13.14174], [3.473093, 2.145994, 12.554243], [4.866022, 4.441418, 11.825982], [3.473093, 6.758152, 11.163267], [4.866022, 0.742085, 10.563586], [3.473093, 3.058819, 9.900871], [4.866022, 5.354244, 9.17261], [3.473093, 7.684794, 8.585113], [4.866022, 1.681988, 7.957068], [3.473093, 3.996224, 7.18468], [4.866022, 6.255931, 6.530833], [3.473093, 0.237605, 5.994707], [6.258952, 4.968288, 16.364785], [7.651882, 0.817056, 17.518938], [6.258952, 3.093377, 18.173391], [7.651882, 5.440417, 18.677649], [6.258952, -0.65236, 19.332204], [7.651882, 1.646918, 20.132494], [6.258952, 4.044079, 20.742742], [7.651882, 6.387118, 21.317211], [6.258952, 1.113119, 0.409642], [7.651882, 3.456158, 0.984111], [6.258952, 5.853319, 1.594359], [7.651882, 8.152597, 2.394649], [6.258952, 2.059821, 3.049204], [7.651882, 4.40686, 3.553462], [6.258952, 6.683182, 4.207915], [7.651882, 2.531949, 5.362068], [7.651882, 7.262632, 15.732146], [6.258952, 1.244306, 15.19602], [7.651882, 3.504013, 14.542173], [6.258952, 5.818249, 13.769785], [7.651882, -0.184557, 13.14174], [6.258952, 2.145994, 12.554243], [7.651882, 4.441418, 11.825982], [6.258952, 6.758152, 11.163267], [7.651882, 0.742085, 10.563586], [6.258952, 3.058819, 9.900871], [7.651882, 5.354244, 9.17261], [6.258952, 7.684794, 8.585113], [7.651882, 1.681988, 7.957068], [6.258952, 3.996224, 7.18468], [7.651882, 6.255931, 6.530833], [6.258952, 0.237605, 5.994707]]}, "relaxed_by_dft_angstrom": {"symbols": ["Pt", "Pt", "Pt", "Pt", "Pt", "Pt", "Pt", "Pt", "Pt", "Pt", "Pt", "Pt", "Pt", "Pt", "Pt", "Pt", "Pt", "Pt", "Pt", "Pt", "Pt", "Pt", "Pt", "Pt", "Pt", "Pt", "Pt", "Pt", "Pt", "Pt", "Pt", "Pt", "Pt", "Pt", "Pt", "Pt", "Pt", "Pt", "Pt", "Pt", "Pt", "Pt", "Pt", "Pt", "Pt", "Pt", "Pt", "Pt", "Pt", "Pt", "Pt", "Pt", "Pt", "Pt", "Pt", "Pt", "Pt", "Pt", "Pt", "Pt", "Pt", "Pt", "Pt", "Pt", "Pt", "Pt", "Pt", "Pt", "Pt", "Pt", "Pt", "Pt", "Pt", "Pt", "Pt", "Pt", "Pt", "Pt", "Pt", "Pt", "Pt", "Pt", "Pt", "Pt", "Pt", "Pt", "Pt", "Pt", "Pt", "Pt", "Pt", "Pt", "Pt", "Pt", "Pt", "Pt"], "cell": [[8.357578, 0.0, 0.0], [0.0, 8.357578, 0.0], [0.0, -0.835758, 21.700238]], "positions": [[0.687233, 4.967512, 16.358728], [2.080163, 0.787674, 17.532526], [0.687233, 3.085748, 18.166855], [2.080163, 5.41784, 18.670108], [0.687233, -0.672473, 19.336219], [2.080163, 1.645806, 20.129926], [0.687233, 4.046754, 20.746951], [2.080163, 6.384783, 21.322869], [0.687233, 1.115454, 0.403984], [2.080163, 3.453483, 0.979902], [0.687233, 5.854431, 1.596927], [2.080163, 8.172711, 2.390634], [0.687233, 2.082397, 3.056745], [2.080163, 4.414489, 3.559998], [0.687233, 6.712563, 4.194327], [2.080163, 2.532725, 5.368125], [2.080163, 7.266, 15.711458], [0.687233, 1.245569, 15.215263], [2.080163, 3.506523, 14.548405], [0.687233, 5.819234, 13.757438], [2.080163, -0.182701, 13.127717], [0.687233, 2.153963, 12.572871], [2.080163, 4.440197, 11.824924], [0.687233, 6.74884, 11.146258], [2.080163, 0.751398, 10.580595], [0.687233, 3.06004, 9.901929], [2.080163, 5.346274, 9.153982], [0.687233, 7.682938, 8.599136], [2.080163, 1.681003, 7.969415], [0.687233, 3.993714, 7.178448], [2.080163, 6.254669, 6.51159], [0.687233, 0.234237, 6.015395], [3.473093, 4.967512, 16.358728], [4.866022, 0.787674, 17.532526], [3.473093, 3.085748, 18.166855], [4.866022, 5.41784, 18.670108], [3.473093, -0.672473, 19.336219], [4.866022, 1.645806, 20.129926], [3.473093, 4.046754, 20.746951], [4.866022, 6.384783, 21.322869], [3.473093, 1.115454, 0.403984], [4.866022, 3.453483, 0.979902], [3.473093, 5.854431, 1.596927], [4.866022, 8.172711, 2.390634], [3.473093, 2.082397, 3.056745], [4.866022, 4.414489, 3.559998], [3.473093, 6.712563, 4.194327], [4.866022, 2.532725, 5.368125], [4.866022, 7.266, 15.711458], [3.473093, 1.245569, 15.215263], [4.866022, 3.506523, 14.548405], [3.473093, 5.819234, 13.757438], [4.866022, -0.182701, 13.127717], [3.473093, 2.153963, 12.572871], [4.866022, 4.440197, 11.824924], [3.473093, 6.74884, 11.146258], [4.866022, 0.751398, 10.580595], [3.473093, 3.06004, 9.901929], [4.866022, 5.346274, 9.153982], [3.473093, 7.682938, 8.599136], [4.866022, 1.681003, 7.969415], [3.473093, 3.993714, 7.178448], [4.866022, 6.254669, 6.51159], [3.473093, 0.234237, 6.015395], [6.258952, 4.967512, 16.358728], [7.651882, 0.787674, 17.532526], [6.258952, 3.085748, 18.166855], [7.651882, 5.41784, 18.670108], [6.258952, -0.672473, 19.336219], [7.651882, 1.645806, 20.129926], [6.258952, 4.046754, 20.746951], [7.651882, 6.384783, 21.322869], [6.258952, 1.115454, 0.403984], [7.651882, 3.453483, 0.979902], [6.258952, 5.854431, 1.596927], [7.651882, 8.172711, 2.390634], [6.258952, 2.082397, 3.056745], [7.651882, 4.414489, 3.559998], [6.258952, 6.712563, 4.194327], [7.651882, 2.532725, 5.368125], [7.651882, 7.266, 15.711458], [6.258952, 1.245569, 15.215263], [7.651882, 3.506523, 14.548405], [6.258952, 5.819234, 13.757438], [7.651882, -0.182701, 13.127717], [6.258952, 2.153963, 12.572871], [7.651882, 4.440197, 11.824924], [6.258952, 6.74884, 11.146258], [7.651882, 0.751398, 10.580595], [6.258952, 3.06004, 9.901929], [7.651882, 5.346274, 9.153982], [6.258952, 7.682938, 8.599136], [7.651882, 1.681003, 7.969415], [6.258952, 3.993714, 7.178448], [7.651882, 6.254669, 6.51159], [6.258952, 0.234237, 6.015395]]}}, {"cell": "Σ9(221) tilt boundary with one Ir", "site": "in place of one Pt, 0.0 Å from site 1, with like sites only 2.79 Å apart, 10 neighbours at 2.58–2.78 Å and the next at 3.84", "energy_from_the_grain_eV": -0.012, "k_mesh": [4, 4, 2], "energy_eV": -1202937.504399363, "stress_GPa": [[3.6326, -0.0, -0.0], [-0.0, 2.5292, 0.0785], [-0.0, 0.0785, -0.9282]], "total_site_moment_bohr_magnetons": 0.0, "start_made_by": "relaxation in the learned potential PET-OMat", "start_angstrom": {"symbols": ["Pt", "Pt", "Pt", "Pt", "Pt", "Pt", "Pt", "Pt", "Pt", "Pt", "Pt", "Pt", "Pt", "Pt", "Pt", "Pt", "Pt", "Pt", "Pt", "Pt", "Pt", "Pt", "Pt", "Pt", "Pt", "Pt", "Pt", "Pt", "Pt", "Pt", "Pt", "Pt", "Pt", "Pt", "Pt", "Pt", "Pt", "Pt", "Pt", "Pt", "Pt", "Pt", "Pt", "Pt", "Pt", "Pt", "Pt", "Ir", "Pt", "Pt", "Pt", "Pt", "Pt", "Pt", "Pt", "Pt", "Pt", "Pt", "Pt", "Pt", "Pt", "Pt", "Pt", "Pt", "Pt", "Pt", "Pt", "Pt", "Pt", "Pt", "Pt", "Pt", "Pt", "Pt", "Pt", "Pt", "Pt", "Pt", "Pt", "Pt", "Pt", "Pt", "Pt", "Pt", "Pt", "Pt", "Pt", "Pt", "Pt", "Pt", "Pt", "Pt", "Pt", "Pt", "Pt", "Pt"], "cell": [[8.357578, 0.0, 0.0], [0.0, 8.357578, 0.0], [0.0, -0.835758, 21.700238]], "positions": [[0.688177, 4.964546, 16.361687], [2.082256, 0.795196, 17.537401], [0.688177, 3.091521, 18.178078], [2.082069, 5.426689, 18.673337], [0.688177, -0.663959, 19.341136], [2.081649, 1.650461, 20.140943], [0.688177, 4.051574, 20.752757], [2.082419, 6.389443, 21.32728], [0.688177, 1.117487, 0.411617], [2.083044, 3.448386, 0.996511], [0.688177, 5.854533, 1.598498], [2.081729, 8.172199, 2.393529], [0.688177, 2.084678, 3.067993], [2.078354, 4.420054, 3.564136], [0.688177, 6.721675, 4.199606], [2.089607, 2.548478, 5.375122], [2.081189, 7.26649, 15.720259], [0.688177, 1.246182, 15.220074], [2.082034, 3.506529, 14.549274], [0.688177, 5.82084, 13.761761], [2.08256, -0.179109, 13.134364], [0.688177, 2.157044, 12.575187], [2.082101, 4.445044, 11.824515], [0.688177, 6.754097, 11.155359], [2.081703, 0.755088, 10.583845], [0.688177, 3.064415, 9.905233], [2.085227, 5.347109, 9.148897], [0.688177, 7.682675, 8.607365], [2.080623, 1.683429, 7.975188], [0.688177, 3.99511, 7.18608], [2.085581, 6.278557, 6.518051], [0.688177, 0.247182, 6.019472], [3.474846, 4.964318, 16.361523], [4.866966, 0.797314, 17.538689], [3.473821, 3.092922, 18.180787], [4.866966, 5.424891, 18.677956], [3.475108, -0.664111, 19.344823], [4.866966, 1.650719, 20.144232], [3.473542, 4.048221, 20.761275], [4.866966, 6.388006, 21.332218], [3.474707, 1.12352, 0.422025], [4.866966, 3.456512, 1.008456], [3.479488, 5.841942, 1.610243], [4.866966, 8.157695, 2.388323], [3.490543, 2.065922, 3.102353], [4.866966, 4.388022, 3.63327], [3.471055, 6.708341, 4.197314], [4.866966, 2.495417, 5.389528], [4.866966, 7.266608, 15.723843], [3.47457, 1.244543, 15.217794], [4.866966, 3.506268, 14.547822], [3.474667, 5.822032, 13.760138], [4.866966, -0.181856, 13.131555], [3.476403, 2.155601, 12.569635], [4.866966, 4.445412, 11.821738], [3.474485, 6.755949, 11.145496], [4.866966, 0.761026, 10.563601], [3.473867, 3.068194, 9.89469], [4.866966, 5.356619, 9.149184], [3.473409, 7.696066, 8.591408], [4.866966, 1.704853, 7.945166], [3.487373, 4.005167, 7.146432], [4.866966, 6.280887, 6.513235], [3.487385, 0.26605, 5.98491], [6.259087, 4.964318, 16.361523], [7.651677, 0.795196, 17.537401], [6.260111, 3.092922, 18.180787], [7.651864, 5.426689, 18.673337], [6.258825, -0.664111, 19.344823], [7.652283, 1.650461, 20.140943], [6.26039, 4.048221, 20.761275], [7.651514, 6.389443, 21.32728], [6.259225, 1.12352, 0.422025], [7.650889, 3.448386, 0.996511], [6.254445, 5.841942, 1.610243], [7.652204, 8.172199, 2.393529], [6.24339, 2.065922, 3.102353], [7.655578, 4.420054, 3.564136], [6.262878, 6.708341, 4.197314], [7.644326, 2.548478, 5.375122], [7.652744, 7.26649, 15.720259], [6.259362, 1.244543, 15.217794], [7.651899, 3.506529, 14.549274], [6.259266, 5.822032, 13.760138], [7.651373, -0.179109, 13.134364], [6.25753, 2.155601, 12.569635], [7.651832, 4.445044, 11.824515], [6.259448, 6.755949, 11.145496], [7.65223, 0.755088, 10.583845], [6.260066, 3.068194, 9.89469], [7.648706, 5.347109, 9.148897], [6.260524, 7.696066, 8.591408], [7.65331, 1.683429, 7.975188], [6.24656, 4.005167, 7.146432], [7.648352, 6.278557, 6.518051], [6.246548, 0.26605, 5.98491]]}, "relaxed_by_dft_angstrom": {"symbols": ["Pt", "Pt", "Pt", "Pt", "Pt", "Pt", "Pt", "Pt", "Pt", "Pt", "Pt", "Pt", "Pt", "Pt", "Pt", "Pt", "Pt", "Pt", "Pt", "Pt", "Pt", "Pt", "Pt", "Pt", "Pt", "Pt", "Pt", "Pt", "Pt", "Pt", "Pt", "Pt", "Pt", "Pt", "Pt", "Pt", "Pt", "Pt", "Pt", "Pt", "Pt", "Pt", "Pt", "Pt", "Pt", "Pt", "Pt", "Ir", "Pt", "Pt", "Pt", "Pt", "Pt", "Pt", "Pt", "Pt", "Pt", "Pt", "Pt", "Pt", "Pt", "Pt", "Pt", "Pt", "Pt", "Pt", "Pt", "Pt", "Pt", "Pt", "Pt", "Pt", "Pt", "Pt", "Pt", "Pt", "Pt", "Pt", "Pt", "Pt", "Pt", "Pt", "Pt", "Pt", "Pt", "Pt", "Pt", "Pt", "Pt", "Pt", "Pt", "Pt", "Pt", "Pt", "Pt", "Pt"], "cell": [[8.357578, 0.0, 0.0], [0.0, 8.357578, 0.0], [0.0, -0.835758, 21.700238]], "positions": [[0.688177, 4.968914, 16.364607], [2.082398, 0.802044, 17.534307], [0.688177, 3.093432, 18.178034], [2.081745, 5.429465, 18.676719], [0.688177, -0.660807, 19.338146], [2.081446, 1.64903, 20.141009], [0.688177, 4.048989, 20.751608], [2.081906, 6.388258, 21.325676], [0.688177, 1.114813, 0.412699], [2.082792, 3.448265, 0.995107], [0.688177, 5.853835, 1.596698], [2.080323, 8.166136, 2.394683], [0.688177, 2.079253, 3.065682], [2.083151, 4.41632, 3.559329], [0.688177, 6.704034, 4.203769], [2.086683, 2.550676, 5.373725], [2.08102, 7.266281, 15.722997], [0.688177, 1.246549, 15.217689], [2.082398, 3.506639, 14.550598], [0.688177, 5.820611, 13.763697], [2.082036, -0.178807, 13.136217], [0.688177, 2.156082, 12.573359], [2.081403, 4.443352, 11.826389], [0.688177, 6.756581, 11.157979], [2.081676, 0.754693, 10.580033], [0.688177, 3.064978, 9.904339], [2.084092, 5.350557, 9.153112], [0.688177, 7.684345, 8.602845], [2.079117, 1.686855, 7.97191], [0.688177, 4.00552, 7.184553], [2.0893, 6.282715, 6.520355], [0.688177, 0.246119, 6.011799], [3.474532, 4.967692, 16.365458], [4.866966, 0.802048, 17.535618], [3.474606, 3.093747, 18.181874], [4.866966, 5.427986, 18.681198], [3.474486, -0.662602, 19.342207], [4.866966, 1.647904, 20.143365], [3.473394, 4.046742, 20.760757], [4.866966, 6.387073, 21.331736], [3.474132, 1.119374, 0.420127], [4.866966, 3.453721, 1.004033], [3.478459, 5.843362, 1.610294], [4.866966, 8.153658, 2.390654], [3.488362, 2.059369, 3.095969], [4.866966, 4.386916, 3.621321], [3.470392, 6.703527, 4.201863], [4.866966, 2.504173, 5.385887], [4.866966, 7.266399, 15.725495], [3.473751, 1.242489, 15.214902], [4.866966, 3.505151, 14.550606], [3.474571, 5.82036, 13.763322], [4.866966, -0.182152, 13.133634], [3.475916, 2.154721, 12.568416], [4.866966, 4.443823, 11.823488], [3.47334, 6.755234, 11.150006], [4.866966, 0.75806, 10.567575], [3.473384, 3.069703, 9.894762], [4.866966, 5.360453, 9.152814], [3.474038, 7.697515, 8.591114], [4.866966, 1.704362, 7.948805], [3.487943, 4.005781, 7.151841], [4.866966, 6.282139, 6.516155], [3.487607, 0.270743, 5.983839], [6.259401, 4.967692, 16.365458], [7.651535, 0.802044, 17.534307], [6.259327, 3.093747, 18.181874], [7.652188, 5.429465, 18.676719], [6.259447, -0.662602, 19.342207], [7.652487, 1.64903, 20.141009], [6.260538, 4.046742, 20.760757], [7.652026, 6.388258, 21.325676], [6.2598, 1.119374, 0.420127], [7.651141, 3.448265, 0.995107], [6.255473, 5.843362, 1.610294], [7.65361, 8.166136, 2.394683], [6.24557, 2.059369, 3.095969], [7.650782, 4.41632, 3.559329], [6.26354, 6.703527, 4.201863], [7.647249, 2.550676, 5.373725], [7.652913, 7.266281, 15.722997], [6.260182, 1.242489, 15.214902], [7.651535, 3.506639, 14.550598], [6.259362, 5.82036, 13.763322], [7.651896, -0.178807, 13.136217], [6.258017, 2.154721, 12.568416], [7.652529, 4.443352, 11.826389], [6.260593, 6.755234, 11.150006], [7.652257, 0.754693, 10.580033], [6.260548, 3.069703, 9.894762], [7.649841, 5.350557, 9.153112], [6.259895, 7.697515, 8.591114], [7.654816, 1.686855, 7.97191], [6.24599, 4.005781, 7.151841], [7.644633, 6.282715, 6.520355], [6.246325, 0.270743, 5.983839]]}}, {"cell": "Σ9(221) tilt boundary with one Ir", "site": "in place of one Pt, 0.0 Å from site 5, with like sites only 2.76 Å apart, 12 neighbours at 2.73–2.92 Å and the next at 3.83", "energy_from_the_grain_eV": 0.042, "k_mesh": [4, 4, 2], "energy_eV": -1202937.451575468, "stress_GPa": [[3.6109, -0.0, -0.0], [-0.0, 2.4525, 0.1254], [-0.0, 0.1254, -1.0957]], "total_site_moment_bohr_magnetons": 0.0, "start_made_by": "relaxation in the learned potential PET-OMat", "start_angstrom": {"symbols": ["Pt", "Pt", "Pt", "Pt", "Pt", "Pt", "Pt", "Pt", "Pt", "Pt", "Pt", "Pt", "Pt", "Pt", "Pt", "Pt", "Pt", "Pt", "Pt", "Pt", "Pt", "Pt", "Pt", "Pt", "Pt", "Pt", "Pt", "Pt", "Pt", "Pt", "Pt", "Pt", "Pt", "Pt", "Pt", "Pt", "Pt", "Pt", "Pt", "Pt", "Ir", "Pt", "Pt", "Pt", "Pt", "Pt", "Pt", "Pt", "Pt", "Pt", "Pt", "Pt", "Pt", "Pt", "Pt", "Pt", "Pt", "Pt", "Pt", "Pt", "Pt", "Pt", "Pt", "Pt", "Pt", "Pt", "Pt", "Pt", "Pt", "Pt", "Pt", "Pt", "Pt", "Pt", "Pt", "Pt", "Pt", "Pt", "Pt", "Pt", "Pt", "Pt", "Pt", "Pt", "Pt", "Pt", "Pt", "Pt", "Pt", "Pt", "Pt", "Pt", "Pt", "Pt", "Pt", "Pt"], "cell": [[8.357578, 0.0, 0.0], [0.0, 8.357578, 0.0], [0.0, -0.835758, 21.700238]], "positions": [[0.69079, 4.966618, 16.365703], [2.083035, 0.794923, 17.541687], [0.683058, 3.086348, 18.18354], [2.081197, 5.425247, 18.678219], [0.686054, -0.67114, 19.336864], [2.089292, 1.647175, 20.145896], [0.692809, 4.064971, 20.755464], [2.092017, 6.419008, 21.342915], [0.700523, 1.12739, 0.409518], [2.088834, 3.447885, 0.97606], [0.69076, 5.85849, 1.600289], [2.089121, 8.182233, 2.372748], [0.685224, 2.091897, 3.065511], [2.08191, 4.415431, 3.560524], [0.691724, 6.714468, 4.192609], [2.086607, 2.529876, 5.365311], [2.081609, 7.268496, 15.722319], [0.688486, 1.244623, 15.220655], [2.081204, 3.505541, 14.553593], [0.688754, 5.819304, 13.764233], [2.08123, -0.18307, 13.13451], [0.688241, 2.153638, 12.57767], [2.081273, 4.440556, 11.82961], [0.688743, 6.749755, 11.152693], [2.081185, 0.752667, 10.584688], [0.688404, 3.061086, 9.905933], [2.081232, 5.347724, 9.156989], [0.689043, 7.686103, 8.603772], [2.081135, 1.683801, 7.970472], [0.688812, 3.998077, 7.182553], [2.080628, 6.258416, 6.512752], [0.687303, 0.237445, 6.015132], [3.474037, 4.96816, 16.363753], [4.865038, 0.794923, 17.541687], [3.474037, 3.093568, 18.178675], [4.866876, 5.425247, 18.678219], [3.474037, -0.658082, 19.363332], [4.858781, 1.647175, 20.145896], [3.474037, 4.070095, 20.750137], [4.856056, 6.419008, 21.342915], [3.474037, 1.136698, 0.416034], [4.85924, 3.447885, 0.97606], [3.474037, 5.849187, 1.600955], [4.858952, 8.182233, 2.372748], [3.474037, 2.076671, 3.032351], [4.866164, 4.415431, 3.560524], [3.474037, 6.719685, 4.19191], [4.861466, 2.529876, 5.365311], [4.866464, 7.268496, 15.722319], [3.474037, 1.245813, 15.221134], [4.866869, 3.505541, 14.553593], [3.474037, 5.819705, 13.763508], [4.866843, -0.18307, 13.13451], [3.474037, 2.153808, 12.576493], [4.866801, 4.440556, 11.82961], [3.474037, 6.749955, 11.151239], [4.866888, 0.752667, 10.584688], [3.474037, 3.061693, 9.904241], [4.866842, 5.347724, 9.156989], [3.474037, 7.684361, 8.603464], [4.866938, 1.683801, 7.970472], [3.474037, 3.996082, 7.178003], [4.867445, 6.258416, 6.512752], [3.474037, 0.234575, 6.019676], [6.257283, 4.966618, 16.365703], [7.652826, 0.791313, 17.53506], [6.265016, 3.086348, 18.18354], [7.652826, 5.418702, 18.676616], [6.26202, -0.67114, 19.336864], [7.652826, 1.642196, 20.135539], [6.255264, 4.064971, 20.755464], [7.652826, 6.397376, 21.332692], [6.24755, 1.12739, 0.409518], [7.652826, 3.462156, 0.980157], [6.257314, 5.85849, 1.600289], [7.652826, 8.185474, 2.399153], [6.26285, 2.091897, 3.065511], [7.652826, 4.421565, 3.564822], [6.25635, 6.714468, 4.192609], [7.652826, 2.540216, 5.376251], [7.652826, 7.264278, 15.719193], [6.259587, 1.244623, 15.220655], [7.652826, 3.50628, 14.55534], [6.259319, 5.819304, 13.764233], [7.652826, -0.182938, 13.134133], [6.259833, 2.153638, 12.57767], [7.652826, 4.44019, 11.831006], [6.25933, 6.749755, 11.152693], [7.652826, 0.752376, 10.585576], [6.259669, 3.061086, 9.905933], [7.652826, 5.349194, 9.162548], [6.25903, 7.686103, 8.603772], [7.652826, 1.683333, 7.972836], [6.259262, 3.998077, 7.182553], [7.652826, 6.261785, 6.521048], [6.26077, 0.237445, 6.015132]]}, "relaxed_by_dft_angstrom": {"symbols": ["Pt", "Pt", "Pt", "Pt", "Pt", "Pt", "Pt", "Pt", "Pt", "Pt", "Pt", "Pt", "Pt", "Pt", "Pt", "Pt", "Pt", "Pt", "Pt", "Pt", "Pt", "Pt", "Pt", "Pt", "Pt", "Pt", "Pt", "Pt", "Pt", "Pt", "Pt", "Pt", "Pt", "Pt", "Pt", "Pt", "Pt", "Pt", "Pt", "Pt", "Ir", "Pt", "Pt", "Pt", "Pt", "Pt", "Pt", "Pt", "Pt", "Pt", "Pt", "Pt", "Pt", "Pt", "Pt", "Pt", "Pt", "Pt", "Pt", "Pt", "Pt", "Pt", "Pt", "Pt", "Pt", "Pt", "Pt", "Pt", "Pt", "Pt", "Pt", "Pt", "Pt", "Pt", "Pt", "Pt", "Pt", "Pt", "Pt", "Pt", "Pt", "Pt", "Pt", "Pt", "Pt", "Pt", "Pt", "Pt", "Pt", "Pt", "Pt", "Pt", "Pt", "Pt", "Pt", "Pt"], "cell": [[8.357578, 0.0, 0.0], [0.0, 8.357578, 0.0], [0.0, -0.835758, 21.700238]], "positions": [[0.69079, 4.966618, 16.365703], [2.083035, 0.794923, 17.541687], [0.683058, 3.086348, 18.18354], [2.081197, 5.425247, 18.678219], [0.686054, -0.67114, 19.336864], [2.089292, 1.647175, 20.145896], [0.692809, 4.064971, 20.755464], [2.092017, 6.419008, 21.342915], [0.700523, 1.12739, 0.409518], [2.088834, 3.447885, 0.97606], [0.69076, 5.85849, 1.600289], [2.089121, 8.182233, 2.372748], [0.685224, 2.091897, 3.065511], [2.08191, 4.415431, 3.560524], [0.691724, 6.714468, 4.192609], [2.086607, 2.529876, 5.365311], [2.081609, 7.268496, 15.722319], [0.688486, 1.244623, 15.220655], [2.081204, 3.505541, 14.553593], [0.688754, 5.819304, 13.764233], [2.08123, -0.18307, 13.13451], [0.688241, 2.153638, 12.57767], [2.081273, 4.440556, 11.82961], [0.688743, 6.749755, 11.152693], [2.081185, 0.752667, 10.584688], [0.688404, 3.061086, 9.905933], [2.081232, 5.347724, 9.156989], [0.689043, 7.686103, 8.603772], [2.081135, 1.683801, 7.970472], [0.688812, 3.998077, 7.182553], [2.080628, 6.258416, 6.512752], [0.687303, 0.237445, 6.015132], [3.474037, 4.96816, 16.363753], [4.865038, 0.794923, 17.541687], [3.474037, 3.093568, 18.178675], [4.866876, 5.425247, 18.678219], [3.474037, -0.658082, 19.363332], [4.858781, 1.647175, 20.145896], [3.474037, 4.070095, 20.750137], [4.856056, 6.419008, 21.342915], [3.474037, 1.136698, 0.416034], [4.85924, 3.447885, 0.97606], [3.474037, 5.849187, 1.600955], [4.858952, 8.182233, 2.372748], [3.474037, 2.076671, 3.032351], [4.866164, 4.415431, 3.560524], [3.474037, 6.719685, 4.19191], [4.861466, 2.529876, 5.365311], [4.866464, 7.268496, 15.722319], [3.474037, 1.245813, 15.221134], [4.866869, 3.505541, 14.553593], [3.474037, 5.819705, 13.763508], [4.866843, -0.18307, 13.13451], [3.474037, 2.153808, 12.576493], [4.866801, 4.440556, 11.82961], [3.474037, 6.749955, 11.151239], [4.866888, 0.752667, 10.584688], [3.474037, 3.061693, 9.904241], [4.866842, 5.347724, 9.156989], [3.474037, 7.684361, 8.603464], [4.866938, 1.683801, 7.970472], [3.474037, 3.996082, 7.178003], [4.867445, 6.258416, 6.512752], [3.474037, 0.234575, 6.019676], [6.257283, 4.966618, 16.365703], [7.652826, 0.791313, 17.53506], [6.265016, 3.086348, 18.18354], [7.652826, 5.418702, 18.676616], [6.26202, -0.67114, 19.336864], [7.652826, 1.642196, 20.135539], [6.255264, 4.064971, 20.755464], [7.652826, 6.397376, 21.332692], [6.24755, 1.12739, 0.409518], [7.652826, 3.462156, 0.980157], [6.257314, 5.85849, 1.600289], [7.652826, 8.185474, 2.399153], [6.26285, 2.091897, 3.065511], [7.652826, 4.421565, 3.564822], [6.25635, 6.714468, 4.192609], [7.652826, 2.540216, 5.376251], [7.652826, 7.264278, 15.719193], [6.259587, 1.244623, 15.220655], [7.652826, 3.50628, 14.55534], [6.259319, 5.819304, 13.764233], [7.652826, -0.182938, 13.134133], [6.259833, 2.153638, 12.57767], [7.652826, 4.44019, 11.831006], [6.25933, 6.749755, 11.152693], [7.652826, 0.752376, 10.585576], [6.259669, 3.061086, 9.905933], [7.652826, 5.349194, 9.162548], [6.25903, 7.686103, 8.603772], [7.652826, 1.683333, 7.972836], [6.259262, 3.998077, 7.182553], [7.652826, 6.261785, 6.521048], [6.26077, 0.237445, 6.015132]]}}, {"cell": "Σ9(221) tilt boundary with one Ir", "site": "in place of one Pt, 0.1 Å from site 2, with like sites only 2.79 Å apart, 11 neighbours at 2.71–2.80 Å and the next at 3.57", "energy_from_the_grain_eV": 0.043, "k_mesh": [4, 4, 2], "energy_eV": -1202937.4499921687, "stress_GPa": [[3.6802, -0.0, -0.0], [-0.0, 2.3722, 0.1912], [-0.0, 0.1912, -1.0389]], "total_site_moment_bohr_magnetons": 0.0, "start_made_by": "relaxation in the learned potential PET-OMat", "start_angstrom": {"symbols": ["Pt", "Pt", "Pt", "Pt", "Pt", "Pt", "Pt", "Pt", "Pt", "Pt", "Pt", "Pt", "Pt", "Pt", "Pt", "Pt", "Pt", "Pt", "Pt", "Pt", "Pt", "Pt", "Pt", "Pt", "Pt", "Pt", "Pt", "Pt", "Pt", "Pt", "Pt", "Pt", "Pt", "Pt", "Pt", "Pt", "Pt", "Pt", "Pt", "Pt", "Pt", "Pt", "Pt", "Pt", "Ir", "Pt", "Pt", "Pt", "Pt", "Pt", "Pt", "Pt", "Pt", "Pt", "Pt", "Pt", "Pt", "Pt", "Pt", "Pt", "Pt", "Pt", "Pt", "Pt", "Pt", "Pt", "Pt", "Pt", "Pt", "Pt", "Pt", "Pt", "Pt", "Pt", "Pt", "Pt", "Pt", "Pt", "Pt", "Pt", "Pt", "Pt", "Pt", "Pt", "Pt", "Pt", "Pt", "Pt", "Pt", "Pt", "Pt", "Pt", "Pt", "Pt", "Pt", "Pt"], "cell": [[8.357578, 0.0, 0.0], [0.0, 8.357578, 0.0], [0.0, -0.835758, 21.700238]], "positions": [[0.689471, 4.967959, 16.360917], [2.082925, 0.80285, 17.538487], [0.686704, 3.103659, 18.17968], [2.080328, 5.438114, 18.676141], [0.689511, -0.652448, 19.343777], [2.08174, 1.669592, 20.137518], [0.690793, 4.064268, 20.761976], [2.078252, 6.412241, 21.338619], [0.689314, 1.136063, 0.403546], [2.086044, 3.48916, 0.989651], [0.691902, 5.888262, 1.610342], [2.097813, 8.22916, 2.430829], [0.700863, 2.115412, 3.044112], [2.087525, 4.429895, 3.575996], [0.685267, 6.734587, 4.192487], [2.105774, 2.472079, 5.323471], [2.080681, 7.269927, 15.721608], [0.688194, 1.244705, 15.218933], [2.081658, 3.504407, 14.552614], [0.688401, 5.815852, 13.761905], [2.080844, -0.1895, 13.133167], [0.688212, 2.148046, 12.577244], [2.081065, 4.431662, 11.826326], [0.689322, 6.737736, 11.150017], [2.080959, 0.742261, 10.587594], [0.687867, 3.048293, 9.902372], [2.079044, 5.325278, 9.148537], [0.688306, 7.665609, 8.610613], [2.080968, 1.669496, 7.969521], [0.69347, 3.959177, 7.161339], [2.076597, 6.22228, 6.513359], [0.68401, 0.215776, 6.042582], [3.474037, 4.971476, 16.362516], [4.865148, 0.80285, 17.538487], [3.474037, 3.10309, 18.178995], [4.867745, 5.438114, 18.676141], [3.474037, -0.647998, 19.360605], [4.866333, 1.669592, 20.137518], [3.474037, 4.0831, 20.754549], [4.869822, 6.412241, 21.338619], [3.474037, 1.15048, 0.428923], [4.862029, 3.48916, 0.989651], [3.474037, 5.899473, 1.611054], [4.850261, 8.22916, 2.430829], [3.474037, 2.152888, 3.002484], [4.860548, 4.429895, 3.575996], [3.474037, 6.723834, 4.209317], [4.8423, 2.472079, 5.323471], [4.867392, 7.269927, 15.721608], [3.474037, 1.244457, 15.219377], [4.866416, 3.504407, 14.552614], [3.474037, 5.815823, 13.761933], [4.86723, -0.1895, 13.133167], [3.474037, 2.147713, 12.577512], [4.867008, 4.431662, 11.826326], [3.474037, 6.736045, 11.150308], [4.867115, 0.742261, 10.587594], [3.474037, 3.047154, 9.903022], [4.86903, 5.325278, 9.148537], [3.474037, 7.663587, 8.616448], [4.867106, 1.669496, 7.969521], [3.474037, 3.963149, 7.167305], [4.871476, 6.22228, 6.513359], [3.474037, 0.199962, 6.055486], [6.258603, 4.967959, 16.360917], [7.652826, 0.804412, 17.535768], [6.26137, 3.103659, 18.17968], [7.652826, 5.446137, 18.669025], [6.258562, -0.652448, 19.343777], [7.652826, 1.66551, 20.133395], [6.257281, 4.064268, 20.761976], [7.652826, 6.398894, 21.325434], [6.25876, 1.136063, 0.403546], [7.652826, 3.471392, 0.983753], [6.256172, 5.888262, 1.610342], [7.652826, 8.201713, 2.390148], [6.247211, 2.115412, 3.044112], [7.652826, 4.432657, 3.571798], [6.262807, 6.734587, 4.192487], [7.652826, 2.510257, 5.356676], [7.652826, 7.268567, 15.722199], [6.259879, 1.244705, 15.218933], [7.652826, 3.504707, 14.552162], [6.259673, 5.815852, 13.761905], [7.652826, -0.189659, 13.133445], [6.259861, 2.148046, 12.577244], [7.652826, 4.432381, 11.826866], [6.258752, 6.737736, 11.150017], [7.652826, 0.741481, 10.587924], [6.260207, 3.048293, 9.902372], [7.652826, 5.330132, 9.152974], [6.259768, 7.665609, 8.610613], [7.652826, 1.668073, 7.974475], [6.254604, 3.959177, 7.161339], [7.652826, 6.22084, 6.511277], [6.264063, 0.215776, 6.042582]]}, "relaxed_by_dft_angstrom": {"symbols": ["Pt", "Pt", "Pt", "Pt", "Pt", "Pt", "Pt", "Pt", "Pt", "Pt", "Pt", "Pt", "Pt", "Pt", "Pt", "Pt", "Pt", "Pt", "Pt", "Pt", "Pt", "Pt", "Pt", "Pt", "Pt", "Pt", "Pt", "Pt", "Pt", "Pt", "Pt", "Pt", "Pt", "Pt", "Pt", "Pt", "Pt", "Pt", "Pt", "Pt", "Pt", "Pt", "Pt", "Pt", "Ir", "Pt", "Pt", "Pt", "Pt", "Pt", "Pt", "Pt", "Pt", "Pt", "Pt", "Pt", "Pt", "Pt", "Pt", "Pt", "Pt", "Pt", "Pt", "Pt", "Pt", "Pt", "Pt", "Pt", "Pt", "Pt", "Pt", "Pt", "Pt", "Pt", "Pt", "Pt", "Pt", "Pt", "Pt", "Pt", "Pt", "Pt", "Pt", "Pt", "Pt", "Pt", "Pt", "Pt", "Pt", "Pt", "Pt", "Pt", "Pt", "Pt", "Pt", "Pt"], "cell": [[8.357578, 0.0, 0.0], [0.0, 8.357578, 0.0], [0.0, -0.835758, 21.700238]], "positions": [[0.688486, 4.970113, 16.3657], [2.082205, 0.808129, 17.535836], [0.687873, 3.102417, 18.182202], [2.081214, 5.438535, 18.680408], [0.688258, -0.653834, 19.337492], [2.082704, 1.664282, 20.140236], [0.690107, 4.059051, 20.763729], [2.077997, 6.409975, 21.335842], [0.687859, 1.131387, 0.401684], [2.086373, 3.478998, 0.991907], [0.690699, 5.883812, 1.607658], [2.095718, 8.221096, 2.424011], [0.701413, 2.109288, 3.046923], [2.088758, 4.42217, 3.569075], [0.68586, 6.726709, 4.193666], [2.101037, 2.492443, 5.337186], [2.080982, 7.267575, 15.725426], [0.688965, 1.242418, 15.215411], [2.081207, 3.503015, 14.55418], [0.688635, 5.81431, 13.764473], [2.081259, -0.189535, 13.136449], [0.688286, 2.146984, 12.574043], [2.080892, 4.432942, 11.827748], [0.689553, 6.741992, 11.153203], [2.081095, 0.74206, 10.5834], [0.687913, 3.051545, 9.901948], [2.080425, 5.331818, 9.152566], [0.687839, 7.667931, 8.603209], [2.081166, 1.671085, 7.969101], [0.693075, 3.970093, 7.168111], [2.077288, 6.234522, 6.512418], [0.684379, 0.221727, 6.030455], [3.474037, 4.971177, 16.366896], [4.865869, 0.808129, 17.535836], [3.474037, 3.10181, 18.183369], [4.866859, 5.438535, 18.680408], [3.474037, -0.64872, 19.355562], [4.86537, 1.664282, 20.140236], [3.474037, 4.077924, 20.758539], [4.870077, 6.409975, 21.335842], [3.474037, 1.144806, 0.431466], [4.861701, 3.478998, 0.991907], [3.474037, 5.89574, 1.608132], [4.852355, 8.221096, 2.424011], [3.474037, 2.140484, 3.024425], [4.859316, 4.42217, 3.569075], [3.474037, 6.709597, 4.208347], [4.847037, 2.492443, 5.337186], [4.867091, 7.267575, 15.725426], [3.474037, 1.242796, 15.21673], [4.866867, 3.503015, 14.55418], [3.474037, 5.814102, 13.765222], [4.866815, -0.189535, 13.136449], [3.474037, 2.147226, 12.57568], [4.867182, 4.432942, 11.827748], [3.474037, 6.740036, 11.152455], [4.866979, 0.74206, 10.5834], [3.474037, 3.050324, 9.90383], [4.867649, 5.331818, 9.152566], [3.474037, 7.669226, 8.604471], [4.866908, 1.671085, 7.969101], [3.474037, 3.974033, 7.171324], [4.870785, 6.234522, 6.512418], [3.474037, 0.212769, 6.031182], [6.259588, 4.970113, 16.3657], [7.652826, 0.809935, 17.531081], [6.2602, 3.102417, 18.182202], [7.652826, 5.44068, 18.675863], [6.259816, -0.653834, 19.337492], [7.652826, 1.660204, 20.132729], [6.257967, 4.059051, 20.763729], [7.652826, 6.398256, 21.322726], [6.260215, 1.131387, 0.401684], [7.652826, 3.467089, 0.985882], [6.257375, 5.883812, 1.607658], [7.652826, 8.196313, 2.390227], [6.24666, 2.109288, 3.046923], [7.652826, 4.430771, 3.567504], [6.262213, 6.726709, 4.193666], [7.652826, 2.520638, 5.360072], [7.652826, 7.266879, 15.723636], [6.259108, 1.242418, 15.215411], [7.652826, 3.503024, 14.552996], [6.259438, 5.81431, 13.764473], [7.652826, -0.188936, 13.135711], [6.259788, 2.146984, 12.574043], [7.652826, 4.433187, 11.828136], [6.258521, 6.741992, 11.153203], [7.652826, 0.74152, 10.58248], [6.26016, 3.051545, 9.901948], [7.652826, 5.335161, 9.157626], [6.260235, 7.667931, 8.603209], [7.652826, 1.670837, 7.971609], [6.254998, 3.970093, 7.168111], [7.652826, 6.226453, 6.510418], [6.263695, 0.221727, 6.030455]]}}, {"cell": "clean Σ5(100) twist boundary", "k_mesh": [4, 4, 2], "energy_eV": -1253672.4821451278, "stress_GPa": [[2.4129, -0.0, 0.0], [-0.0, 2.4129, -0.0], [0.0, -0.0, -0.9947]], "total_site_moment_bohr_magnetons": 0.0, "start_made_by": "relaxation in the learned potential PET-OMat", "start_angstrom": {"symbols": ["Pt", "Pt", "Pt", "Pt", "Pt", "Pt", "Pt", "Pt", "Pt", "Pt", "Pt", "Pt", "Pt", "Pt", "Pt", "Pt", "Pt", "Pt", "Pt", "Pt", "Pt", "Pt", "Pt", "Pt", "Pt", "Pt", "Pt", "Pt", "Pt", "Pt", "Pt", "Pt", "Pt", "Pt", "Pt", "Pt", "Pt", "Pt", "Pt", "Pt", "Pt", "Pt", "Pt", "Pt", "Pt", "Pt", "Pt", "Pt", "Pt", "Pt", "Pt", "Pt", "Pt", "Pt", "Pt", "Pt", "Pt", "Pt", "Pt", "Pt", "Pt", "Pt", "Pt", "Pt", "Pt", "Pt", "Pt", "Pt", "Pt", "Pt", "Pt", "Pt", "Pt", "Pt", "Pt", "Pt", "Pt", "Pt", "Pt", "Pt", "Pt", "Pt", "Pt", "Pt", "Pt", "Pt", "Pt", "Pt", "Pt", "Pt", "Pt", "Pt", "Pt", "Pt", "Pt", "Pt", "Pt", "Pt", "Pt", "Pt"], "cell": [[8.357578, -2.785859, 0.0], [2.785859, 8.357578, 0.0], [0.0, 0.0, 20.254744]], "positions": [[8.416863, 2.806473, 16.38125], [2.733292, 2.79215, 16.38125], [2.79638, 5.529245, 16.38125], [5.575078, 2.799312, 16.063227], [8.353775, 0.069378, 16.38125], [9.761777, 4.234107, 18.28281], [4.224013, 4.184331, 18.28281], [6.926142, 1.414292, 18.28281], [1.388378, 1.364517, 18.28281], [1.396289, 4.192241, 18.35527], [8.360937, -2.772407, 0.010568], [8.36079, -0.001973, 0.010568], [8.345511, 2.799459, 0.010568], [2.804644, 2.799164, 0.010568], [2.789365, 5.600597, 0.010568], [1.388378, 1.364517, 1.993071], [9.753866, 1.406382, 1.92061], [9.761777, 4.234107, 1.993071], [4.224013, 4.184331, 1.993071], [6.926142, 1.414292, 1.993071], [2.733292, 2.79215, 3.894631], [2.79638, 5.529245, 3.894631], [8.360937, -2.772407, 4.212654], [8.353775, 0.069378, 3.894631], [8.416863, 2.806473, 3.894631], [3.107089, 6.461373, 14.022003], [8.043066, -0.862749, 14.022003], [7.484735, 3.117183, 14.022003], [9.753866, 1.406382, 14.340026], [3.66542, 2.481441, 14.022003], [7.842003, 1.109005, 12.120443], [1.693665, 2.280378, 12.120443], [9.45649, 3.318245, 12.120443], [3.308152, 4.489618, 12.120443], [8.360937, -2.772407, 12.047982], [9.753866, 1.406382, 10.13794], [3.612547, 2.529863, 10.13794], [3.058666, 6.4085, 10.13794], [8.091489, -0.809877, 10.13794], [7.537608, 3.06876, 10.13794], [3.308152, 4.489618, 8.155438], [5.575078, 2.799312, 8.227898], [7.842003, 1.109005, 8.155438], [1.693665, 2.280378, 8.155438], [9.45649, 3.318245, 8.155438], [8.043066, -0.862749, 6.253878], [7.484735, 3.117183, 6.253878], [9.753866, 1.406382, 5.935855], [3.66542, 2.481441, 6.253878], [3.107089, 6.461373, 6.253878], [2.845144, 0.020614, 16.38125], [8.305011, 5.578009, 16.38125], [5.582239, -0.042474, 16.38125], [8.360937, -2.772407, 16.063227], [5.567916, 5.641097, 16.38125], [4.190058, 1.448247, 18.28281], [7.009873, -1.387388, 18.28281], [4.140283, 6.986011, 18.28281], [6.960097, 4.150376, 18.28281], [4.182148, -1.379477, 18.35527], [5.575078, 2.799312, 0.010568], [5.57493, 5.569745, 0.010568], [2.773793, 0.0136, 0.010568], [8.376362, 5.585024, 0.010568], [5.575225, 0.028878, 0.010568], [6.960097, 4.150376, 1.993071], [4.182148, -1.379477, 1.92061], [4.190058, 1.448247, 1.993071], [7.009873, -1.387388, 1.993071], [4.140283, 6.986011, 1.993071], [8.305011, 5.578009, 3.894631], [5.582239, -0.042474, 3.894631], [5.575078, 2.799312, 4.212654], [5.567916, 5.641097, 3.894631], [2.845144, 0.020614, 3.894631], [5.892948, 0.889654, 14.022003], [5.257207, 4.708969, 14.022003], [1.913017, 0.331323, 14.022003], [4.182148, -1.379477, 14.340026], [9.237138, 5.2673, 14.022003], [5.056144, 6.680724, 12.120443], [7.265384, 5.066238, 12.120443], [3.884771, 0.532386, 12.120443], [6.094011, -1.0821, 12.120443], [5.575078, 2.799312, 12.047982], [4.182148, -1.379477, 10.13794], [9.184266, 5.315723, 10.13794], [5.844526, 0.836781, 10.13794], [5.305629, 4.761842, 10.13794], [1.965889, 0.282901, 10.13794], [6.094011, -1.0821, 8.155438], [8.360937, -2.772407, 8.227898], [5.056144, 6.680724, 8.155438], [7.265384, 5.066238, 8.155438], [3.884771, 0.532386, 8.155438], [5.257207, 4.708969, 6.253878], [1.913017, 0.331323, 6.253878], [4.182148, -1.379477, 5.935855], [9.237138, 5.2673, 6.253878], [5.892948, 0.889654, 6.253878]]}, "relaxed_by_dft_angstrom": {"symbols": ["Pt", "Pt", "Pt", "Pt", "Pt", "Pt", "Pt", "Pt", "Pt", "Pt", "Pt", "Pt", "Pt", "Pt", "Pt", "Pt", "Pt", "Pt", "Pt", "Pt", "Pt", "Pt", "Pt", "Pt", "Pt", "Pt", "Pt", "Pt", "Pt", "Pt", "Pt", "Pt", "Pt", "Pt", "Pt", "Pt", "Pt", "Pt", "Pt", "Pt", "Pt", "Pt", "Pt", "Pt", "Pt", "Pt", "Pt", "Pt", "Pt", "Pt", "Pt", "Pt", "Pt", "Pt", "Pt", "Pt", "Pt", "Pt", "Pt", "Pt", "Pt", "Pt", "Pt", "Pt", "Pt", "Pt", "Pt", "Pt", "Pt", "Pt", "Pt", "Pt", "Pt", "Pt", "Pt", "Pt", "Pt", "Pt", "Pt", "Pt", "Pt", "Pt", "Pt", "Pt", "Pt", "Pt", "Pt", "Pt", "Pt", "Pt", "Pt", "Pt", "Pt", "Pt", "Pt", "Pt", "Pt", "Pt", "Pt", "Pt"], "cell": [[8.357578, -2.785859, 0.0], [2.785859, 8.357578, 0.0], [0.0, 0.0, 20.254744]], "positions": [[8.420555, 2.809846, 16.383291], [2.7296, 2.788777, 16.383291], [2.799753, 5.525553, 16.383291], [5.575078, 2.799312, 16.02925], [8.350402, 0.07307, 16.383291], [9.752574, 4.247241, 18.284519], [4.237148, 4.193533, 18.284519], [6.913007, 1.40509, 18.284519], [1.397581, 1.351382, 18.284519], [1.396289, 4.192241, 18.360767], [8.360937, -2.772407, 0.010568], [8.372102, -0.00792, 0.010568], [8.339564, 2.788147, 0.010568], [2.810591, 2.810477, 0.010568], [2.778053, 5.606543, 0.010568], [1.397581, 1.351382, 1.991362], [9.753867, 1.406382, 1.915114], [9.752574, 4.247241, 1.991362], [4.237148, 4.193533, 1.991362], [6.913007, 1.40509, 1.991362], [2.7296, 2.788777, 3.892589], [2.799753, 5.525553, 3.892589], [8.360937, -2.772407, 4.246631], [8.350402, 0.07307, 3.892589], [8.420555, 2.809846, 3.892589], [3.112002, 6.462302, 14.019961], [8.038153, -0.863679, 14.019961], [7.483805, 3.122096, 14.019961], [9.753867, 1.406382, 14.374003], [3.66635, 2.476527, 14.019961], [7.84699, 1.093762, 12.118734], [1.708908, 2.285364, 12.118734], [9.441247, 3.313259, 12.118734], [3.303165, 4.504861, 12.118734], [8.360937, -2.772407, 12.042486], [9.753867, 1.406382, 10.13794], [3.614577, 2.542481, 10.13794], [3.046048, 6.41053, 10.13794], [8.104107, -0.811906, 10.13794], [7.535578, 3.056142, 10.13794], [3.303165, 4.504861, 8.157147], [5.575078, 2.799312, 8.233395], [7.84699, 1.093762, 8.157147], [1.708908, 2.285364, 8.157147], [9.441247, 3.313259, 8.157147], [8.038153, -0.863679, 6.255919], [7.483805, 3.122096, 6.255919], [9.753867, 1.406382, 5.901878], [3.66635, 2.476527, 6.255919], [3.112002, 6.462302, 6.255919], [2.848836, 0.023987, 16.383291], [8.301319, 5.574636, 16.383291], [5.585612, -0.046166, 16.383291], [8.360937, -2.772407, 16.02925], [5.564543, 5.644789, 16.383291], [4.180856, 1.461382, 18.284519], [7.023007, -1.378185, 18.284519], [4.127148, 6.976808, 18.284519], [6.969299, 4.137241, 18.284519], [4.182148, -1.379477, 18.360767], [5.575078, 2.799312, 0.010568], [5.586243, 5.563799, 0.010568], [2.767846, 0.002287, 0.010568], [8.382309, 5.596336, 0.010568], [5.563913, 0.034825, 0.010568], [6.969299, 4.137241, 1.991362], [4.182148, -1.379477, 1.915114], [4.180856, 1.461382, 1.991362], [7.023007, -1.378185, 1.991362], [4.127148, 6.976808, 1.991362], [8.301319, 5.574636, 3.892589], [5.585612, -0.046166, 3.892589], [5.575078, 2.799312, 4.246631], [5.564543, 5.644789, 3.892589], [2.848836, 0.023987, 3.892589], [5.897862, 0.890584, 14.019961], [5.252293, 4.70804, 14.019961], [1.912087, 0.336237, 14.019961], [4.182148, -1.379477, 14.374003], [9.238068, 5.262387, 14.019961], [5.06113, 6.665481, 12.118734], [7.280627, 5.071224, 12.118734], [3.869528, 0.5274, 12.118734], [6.089025, -1.066858, 12.118734], [5.575078, 2.799312, 12.042486], [4.182148, -1.379477, 10.13794], [9.186296, 5.328341, 10.13794], [5.831908, 0.838811, 10.13794], [5.318247, 4.759812, 10.13794], [1.963859, 0.270283, 10.13794], [6.089025, -1.066858, 8.157147], [8.360937, -2.772407, 8.233395], [5.06113, 6.665481, 8.157147], [7.280627, 5.071224, 8.157147], [3.869528, 0.5274, 8.157147], [5.252293, 4.70804, 6.255919], [1.912087, 0.336237, 6.255919], [4.182148, -1.379477, 5.901878], [9.238068, 5.262387, 6.255919], [5.897862, 0.890584, 6.255919]]}}, {"cell": "Σ5(100) twist boundary with one Ir", "site": "in place of one Pt, 0.0 Å from site 4, 12 neighbours at 2.74–2.75 Å and the next at 3.98", "energy_from_the_grain_eV": -0.129, "k_mesh": [4, 4, 2], "energy_eV": -1253084.2791357103, "stress_GPa": [[2.5314, -0.0, -0.0], [-0.0, 2.5314, 0.0], [-0.0, 0.0, -0.7419]], "total_site_moment_bohr_magnetons": 0.0, "start_made_by": "relaxation in the learned potential PET-OMat", "start_angstrom": {"symbols": ["Pt", "Pt", "Pt", "Pt", "Pt", "Pt", "Pt", "Pt", "Pt", "Pt", "Ir", "Pt", "Pt", "Pt", "Pt", "Pt", "Pt", "Pt", "Pt", "Pt", "Pt", "Pt", "Pt", "Pt", "Pt", "Pt", "Pt", "Pt", "Pt", "Pt", "Pt", "Pt", "Pt", "Pt", "Pt", "Pt", "Pt", "Pt", "Pt", "Pt", "Pt", "Pt", "Pt", "Pt", "Pt", "Pt", "Pt", "Pt", "Pt", "Pt", "Pt", "Pt", "Pt", "Pt", "Pt", "Pt", "Pt", "Pt", "Pt", "Pt", "Pt", "Pt", "Pt", "Pt", "Pt", "Pt", "Pt", "Pt", "Pt", "Pt", "Pt", "Pt", "Pt", "Pt", "Pt", "Pt", "Pt", "Pt", "Pt", "Pt", "Pt", "Pt", "Pt", "Pt", "Pt", "Pt", "Pt", "Pt", "Pt", "Pt", "Pt", "Pt", "Pt", "Pt", "Pt", "Pt", "Pt", "Pt", "Pt", "Pt"], "cell": [[8.357578, -2.785859, 0.0], [2.785859, 8.357578, 0.0], [0.0, 0.0, 20.254744]], "positions": [[8.422893, 2.808409, 16.39742], [2.728696, 2.797152, 16.39742], [2.801401, 5.536277, 16.393199], [5.575795, 2.80278, 16.036182], [8.350188, 0.069284, 16.393199], [9.760996, 4.259177, 18.304001], [4.241165, 4.204392, 18.292687], [6.910424, 1.401169, 18.292687], [1.390593, 1.346383, 18.304001], [1.397006, 4.19571, 18.370671], [8.361654, -2.768938, 0.015311], [8.379003, -0.030748, 0.015311], [8.33205, 2.777144, 0.015311], [2.819539, 2.828417, 0.015311], [2.772586, 5.636309, 0.015311], [1.390593, 1.346383, 1.981364], [9.754584, 1.409851, 1.914694], [9.760996, 4.259177, 1.981364], [4.241165, 4.204392, 1.992678], [6.910424, 1.401169, 1.992678], [2.728696, 2.797152, 3.887945], [2.801401, 5.536277, 3.892166], [8.361654, -2.768938, 4.262357], [8.350188, 0.069284, 3.892166], [8.422893, 2.808409, 3.887945], [3.109199, 6.463375, 14.0237], [8.04239, -0.857815, 14.0237], [7.485403, 3.128968, 14.029975], [9.754584, 1.409851, 14.3858], [3.666187, 2.476593, 14.029975], [7.848619, 1.098318, 12.125239], [1.711387, 2.288781, 12.124171], [9.440202, 3.316779, 12.124171], [3.30297, 4.507243, 12.125239], [8.361654, -2.768938, 12.046842], [9.754584, 1.409851, 10.142683], [3.616515, 2.546029, 10.142683], [3.046163, 6.413308, 10.142683], [8.105427, -0.807746, 10.142683], [7.535074, 3.059531, 10.142683], [3.30297, 4.507243, 8.160127], [5.575795, 2.80278, 8.233601], [7.848619, 1.098318, 8.160127], [1.711387, 2.288781, 8.161194], [9.440202, 3.316779, 8.161194], [8.04239, -0.857815, 6.261665], [7.485403, 3.128968, 6.25539], [9.754584, 1.409851, 5.899565], [3.666187, 2.476593, 6.25539], [3.109199, 6.463375, 6.261665], [2.842298, 0.028387, 16.393199], [8.309291, 5.577173, 16.393199], [5.581423, -0.044318, 16.39742], [8.361654, -2.768938, 16.023009], [5.570166, 5.649878, 16.39742], [4.174183, 1.468151, 18.292687], [7.032192, -1.382421, 18.304001], [4.119397, 6.987981, 18.304001], [6.977406, 4.13741, 18.292687], [4.182865, -1.376009, 18.370671], [5.575795, 2.80278, 0.015311], [5.601431, 5.559037, 0.015311], [2.742266, -0.000428, 0.015311], [8.409323, 5.605989, 0.015311], [5.550159, 0.046524, 0.015311], [6.977406, 4.13741, 1.992678], [4.182865, -1.376009, 1.914694], [4.174183, 1.468151, 1.992678], [7.032192, -1.382421, 1.981364], [4.119397, 6.987981, 1.981364], [8.309291, 5.577173, 3.892166], [5.581423, -0.044318, 3.887945], [5.575795, 2.80278, 4.249183], [5.570166, 5.649878, 3.887945], [2.842298, 0.028387, 3.892166], [5.901982, 0.893172, 14.029975], [5.249607, 4.712389, 14.029975], [1.9152, 0.336186, 14.0237], [4.182865, -1.376009, 14.3858], [9.236389, 5.269376, 14.0237], [5.061795, 6.667187, 12.124171], [7.280257, 5.075605, 12.125239], [3.871332, 0.529957, 12.125239], [6.089794, -1.061627, 12.124171], [5.575795, 2.80278, 12.051764], [4.182865, -1.376009, 10.142683], [9.186322, 5.332411, 10.142683], [5.832546, 0.8435, 10.142683], [5.319044, 4.76206, 10.142683], [1.965267, 0.273149, 10.142683], [6.089794, -1.061627, 8.161194], [8.361654, -2.768938, 8.238523], [5.061795, 6.667187, 8.161194], [7.280257, 5.075605, 8.160127], [3.871332, 0.529957, 8.160127], [5.249607, 4.712389, 6.25539], [1.9152, 0.336186, 6.261665], [4.182865, -1.376009, 5.899565], [9.236389, 5.269376, 6.261665], [5.901982, 0.893172, 6.25539]]}, "relaxed_by_dft_angstrom": {"symbols": ["Pt", "Pt", "Pt", "Pt", "Pt", "Pt", "Pt", "Pt", "Pt", "Pt", "Ir", "Pt", "Pt", "Pt", "Pt", "Pt", "Pt", "Pt", "Pt", "Pt", "Pt", "Pt", "Pt", "Pt", "Pt", "Pt", "Pt", "Pt", "Pt", "Pt", "Pt", "Pt", "Pt", "Pt", "Pt", "Pt", "Pt", "Pt", "Pt", "Pt", "Pt", "Pt", "Pt", "Pt", "Pt", "Pt", "Pt", "Pt", "Pt", "Pt", "Pt", "Pt", "Pt", "Pt", "Pt", "Pt", "Pt", "Pt", "Pt", "Pt", "Pt", "Pt", "Pt", "Pt", "Pt", "Pt", "Pt", "Pt", "Pt", "Pt", "Pt", "Pt", "Pt", "Pt", "Pt", "Pt", "Pt", "Pt", "Pt", "Pt", "Pt", "Pt", "Pt", "Pt", "Pt", "Pt", "Pt", "Pt", "Pt", "Pt", "Pt", "Pt", "Pt", "Pt", "Pt", "Pt", "Pt", "Pt", "Pt", "Pt"], "cell": [[8.357578, -2.785859, 0.0], [2.785859, 8.357578, 0.0], [0.0, 0.0, 20.254744]], "positions": [[8.422893, 2.808409, 16.39742], [2.728696, 2.797152, 16.39742], [2.801401, 5.536277, 16.393199], [5.575795, 2.80278, 16.036182], [8.350188, 0.069284, 16.393199], [9.760996, 4.259178, 18.304001], [4.241165, 4.204392, 18.292687], [6.910424, 1.401169, 18.292687], [1.390593, 1.346383, 18.304001], [1.397006, 4.19571, 18.370671], [8.361654, -2.768938, 0.015311], [8.379003, -0.030748, 0.015311], [8.332051, 2.777144, 0.015311], [2.819539, 2.828417, 0.015311], [2.772586, 5.636309, 0.015311], [1.390593, 1.346383, 1.981364], [9.754584, 1.409851, 1.914694], [9.760996, 4.259178, 1.981364], [4.241165, 4.204392, 1.992678], [6.910424, 1.401169, 1.992678], [2.728696, 2.797152, 3.887945], [2.801401, 5.536277, 3.892166], [8.361654, -2.768938, 4.262357], [8.350188, 0.069284, 3.892166], [8.422893, 2.808409, 3.887945], [3.109199, 6.463375, 14.0237], [8.04239, -0.857814, 14.0237], [7.485403, 3.128968, 14.029975], [9.754584, 1.409851, 14.3858], [3.666186, 2.476593, 14.029975], [7.848619, 1.098318, 12.125239], [1.711387, 2.288781, 12.124171], [9.440202, 3.31678, 12.124171], [3.30297, 4.507243, 12.125239], [8.361654, -2.768938, 12.046842], [9.754584, 1.409851, 10.142683], [3.616515, 2.546029, 10.142683], [3.046163, 6.413308, 10.142683], [8.105426, -0.807747, 10.142683], [7.535074, 3.059531, 10.142683], [3.30297, 4.507243, 8.160127], [5.575795, 2.80278, 8.233601], [7.848619, 1.098318, 8.160127], [1.711387, 2.288781, 8.161194], [9.440202, 3.31678, 8.161194], [8.04239, -0.857814, 6.261665], [7.485403, 3.128968, 6.25539], [9.754584, 1.409851, 5.899565], [3.666186, 2.476593, 6.25539], [3.109199, 6.463375, 6.261665], [2.842298, 0.028387, 16.393199], [8.309291, 5.577174, 16.393199], [5.581423, -0.044318, 16.39742], [8.361654, -2.768938, 16.023009], [5.570166, 5.649879, 16.39742], [4.174183, 1.468151, 18.292687], [7.032192, -1.382421, 18.304001], [4.119397, 6.987982, 18.304001], [6.977406, 4.13741, 18.292687], [4.182865, -1.376009, 18.370671], [5.575795, 2.80278, 0.015311], [5.601431, 5.559036, 0.015311], [2.742266, -0.000428, 0.015311], [8.409323, 5.605989, 0.015311], [5.550158, 0.046524, 0.015311], [6.977406, 4.13741, 1.992678], [4.182865, -1.376009, 1.914694], [4.174183, 1.468151, 1.992678], [7.032192, -1.382421, 1.981364], [4.119397, 6.987982, 1.981364], [8.309291, 5.577174, 3.892166], [5.581423, -0.044318, 3.887945], [5.575795, 2.80278, 4.249183], [5.570166, 5.649879, 3.887945], [2.842298, 0.028387, 3.892166], [5.901982, 0.893172, 14.029975], [5.249607, 4.712389, 14.029975], [1.9152, 0.336185, 14.0237], [4.182865, -1.376009, 14.3858], [9.236389, 5.269376, 14.0237], [5.061795, 6.667188, 12.124171], [7.280257, 5.075605, 12.125239], [3.871332, 0.529956, 12.125239], [6.089794, -1.061627, 12.124171], [5.575795, 2.80278, 12.051764], [4.182865, -1.376009, 10.142683], [9.186322, 5.332412, 10.142683], [5.832546, 0.843501, 10.142683], [5.319044, 4.76206, 10.142683], [1.965267, 0.273149, 10.142683], [6.089794, -1.061627, 8.161194], [8.361654, -2.768938, 8.238523], [5.061795, 6.667188, 8.161194], [7.280257, 5.075605, 8.160127], [3.871332, 0.529956, 8.160127], [5.249607, 4.712389, 6.25539], [1.9152, 0.336185, 6.261665], [4.182865, -1.376009, 5.899565], [9.236389, 5.269376, 6.261665], [5.901982, 0.893172, 6.25539]]}}, {"cell": "Σ5(100) twist boundary with one Ir", "site": "in place of one Pt, 0.0 Å from site 3, with like sites only 2.73 Å apart, 12 neighbours at 2.71–2.97 Å and the next at 3.91", "energy_from_the_grain_eV": 0.022, "k_mesh": [4, 4, 2], "energy_eV": -1253084.1291460856, "stress_GPa": [[2.6012, 0.0182, -0.0265], [0.0182, 2.6197, 0.0096], [-0.0265, 0.0096, -0.8096]], "total_site_moment_bohr_magnetons": 0.0, "start_made_by": "relaxation in the learned potential PET-OMat", "start_angstrom": {"symbols": ["Pt", "Pt", "Pt", "Pt", "Pt", "Pt", "Pt", "Pt", "Pt", "Pt", "Pt", "Pt", "Pt", "Pt", "Pt", "Pt", "Pt", "Pt", "Pt", "Pt", "Pt", "Pt", "Pt", "Pt", "Pt", "Pt", "Pt", "Pt", "Pt", "Pt", "Pt", "Pt", "Pt", "Pt", "Pt", "Pt", "Pt", "Pt", "Pt", "Pt", "Pt", "Pt", "Pt", "Pt", "Pt", "Pt", "Pt", "Pt", "Pt", "Pt", "Pt", "Pt", "Pt", "Pt", "Pt", "Pt", "Pt", "Pt", "Pt", "Pt", "Pt", "Pt", "Pt", "Pt", "Pt", "Pt", "Pt", "Pt", "Ir", "Pt", "Pt", "Pt", "Pt", "Pt", "Pt", "Pt", "Pt", "Pt", "Pt", "Pt", "Pt", "Pt", "Pt", "Pt", "Pt", "Pt", "Pt", "Pt", "Pt", "Pt", "Pt", "Pt", "Pt", "Pt", "Pt", "Pt", "Pt", "Pt", "Pt", "Pt"], "cell": [[8.357578, -2.785859, 0.0], [2.785859, 8.357578, 0.0], [0.0, 0.0, 20.254744]], "positions": [[8.425602, 2.813761, 16.393436], [2.728541, 2.797478, 16.391211], [2.811169, 5.534342, 16.389528], [5.570001, 2.796905, 16.035612], [8.352154, 0.078253, 16.388328], [9.757881, 4.249842, 18.295092], [4.238899, 4.194619, 18.291272], [6.915119, 1.405783, 18.293654], [1.396717, 1.354367, 18.293562], [1.391073, 4.189613, 18.374826], [8.35076, -2.757898, 0.03296], [8.363124, -0.01558, 0.041152], [8.342442, 2.790816, 0.021618], [2.80374, 2.812948, 0.020039], [2.783545, 5.612526, 0.015534], [1.367642, 1.343964, 2.001985], [9.763584, 1.422789, 1.920172], [9.762419, 4.27031, 1.997076], [4.239286, 4.196031, 1.998348], [6.915835, 1.394325, 1.991153], [2.718362, 2.793339, 3.895215], [2.806068, 5.534556, 3.896185], [8.348819, -2.753779, 4.231584], [8.332186, 0.05563, 3.875749], [8.424904, 2.80866, 3.892822], [3.11008, 6.46718, 14.022069], [8.0395, -0.860202, 14.025345], [7.483136, 3.127621, 14.029664], [9.751038, 1.415296, 14.37923], [3.664788, 2.4806, 14.026094], [7.848072, 1.098852, 12.12407], [1.709681, 2.289443, 12.124361], [9.44093, 3.318263, 12.12223], [3.304049, 4.509415, 12.122045], [8.361639, -2.768555, 12.046124], [9.755684, 1.411393, 10.142466], [3.615742, 2.545574, 10.142635], [3.046916, 6.415334, 10.139405], [8.105291, -0.806967, 10.142257], [7.536533, 3.059809, 10.140188], [3.304693, 4.508428, 8.160004], [5.574075, 2.800892, 8.234651], [7.847279, 1.099504, 8.160723], [1.71084, 2.290189, 8.16175], [9.442463, 3.316798, 8.157226], [8.043463, -0.850699, 6.261117], [7.482118, 3.123945, 6.255671], [9.749571, 1.409325, 5.896758], [3.663485, 2.481781, 6.257047], [3.109722, 6.472458, 6.257252], [2.848744, 0.02455, 16.393183], [8.309142, 5.577165, 16.391193], [5.585609, -0.041375, 16.388537], [8.363842, -2.769879, 16.035911], [5.575301, 5.639874, 16.390169], [4.183293, 1.457714, 18.299659], [7.024255, -1.373539, 18.288431], [4.129253, 6.982621, 18.298319], [6.976695, 4.139292, 18.298629], [4.185744, -1.380052, 18.36931], [5.572623, 2.796923, 0.019315], [5.59655, 5.561622, 0.018524], [2.767092, 0.003921, 0.020663], [8.394304, 5.604736, 0.032152], [5.571659, 0.02857, 0.028981], [6.968334, 4.12598, 1.999558], [4.19762, -1.375198, 1.919221], [4.164483, 1.471313, 1.995245], [7.013172, -1.369087, 1.990072], [4.143751, 6.968619, 1.99408], [8.327286, 5.591608, 3.87773], [5.592342, -0.049306, 3.878304], [5.571269, 2.79937, 4.246842], [5.57958, 5.647547, 3.896576], [2.851113, 0.028121, 3.895282], [5.898656, 0.893153, 14.023769], [5.249802, 4.711342, 14.025208], [1.914366, 0.340006, 14.026768], [4.180629, -1.375967, 14.382997], [9.237754, 5.267818, 14.023797], [5.062038, 6.669818, 12.122855], [7.280099, 5.074456, 12.123627], [3.870298, 0.531146, 12.12343], [6.08927, -1.0631, 12.122644], [5.575878, 2.802781, 12.047533], [4.182172, -1.37543, 10.140002], [9.185881, 5.332957, 10.141025], [5.832925, 0.842353, 10.142137], [5.320315, 4.763667, 10.141226], [1.96471, 0.274067, 10.141246], [6.089, -1.06111, 8.1583], [8.359483, -2.766207, 8.236174], [5.060717, 6.67011, 8.157966], [7.280654, 5.07413, 8.158145], [3.869889, 0.53154, 8.158119], [5.250731, 4.712315, 6.257621], [1.907815, 0.340862, 6.255449], [4.183532, -1.375319, 5.902482], [9.235912, 5.268924, 6.2572], [5.894237, 0.892009, 6.250421]]}, "relaxed_by_dft_angstrom": {"symbols": ["Pt", "Pt", "Pt", "Pt", "Pt", "Pt", "Pt", "Pt", "Pt", "Pt", "Pt", "Pt", "Pt", "Pt", "Pt", "Pt", "Pt", "Pt", "Pt", "Pt", "Pt", "Pt", "Pt", "Pt", "Pt", "Pt", "Pt", "Pt", "Pt", "Pt", "Pt", "Pt", "Pt", "Pt", "Pt", "Pt", "Pt", "Pt", "Pt", "Pt", "Pt", "Pt", "Pt", "Pt", "Pt", "Pt", "Pt", "Pt", "Pt", "Pt", "Pt", "Pt", "Pt", "Pt", "Pt", "Pt", "Pt", "Pt", "Pt", "Pt", "Pt", "Pt", "Pt", "Pt", "Pt", "Pt", "Pt", "Pt", "Ir", "Pt", "Pt", "Pt", "Pt", "Pt", "Pt", "Pt", "Pt", "Pt", "Pt", "Pt", "Pt", "Pt", "Pt", "Pt", "Pt", "Pt", "Pt", "Pt", "Pt", "Pt", "Pt", "Pt", "Pt", "Pt", "Pt", "Pt", "Pt", "Pt", "Pt", "Pt"], "cell": [[8.357578, -2.785859, 0.0], [2.785859, 8.357578, 0.0], [0.0, 0.0, 20.254744]], "positions": [[8.418454, 2.813519, 16.394225], [2.732299, 2.796639, 16.394907], [2.807121, 5.535608, 16.391658], [5.569554, 2.800136, 16.035426], [8.354483, 0.07711, 16.386627], [9.755188, 4.249676, 18.29353], [4.235998, 4.194477, 18.294225], [6.916978, 1.40824, 18.292476], [1.394884, 1.359666, 18.292581], [1.38937, 4.192792, 18.376041], [8.352268, -2.756263, 0.028563], [8.361869, -0.014142, 0.039283], [8.341873, 2.791925, 0.023763], [2.803657, 2.815618, 0.020702], [2.78366, 5.61499, 0.016963], [1.364213, 1.345809, 2.006463], [9.76398, 1.420084, 1.920583], [9.766684, 4.272944, 1.998706], [4.238657, 4.194409, 2.00033], [6.914797, 1.395862, 1.991691], [2.720907, 2.7926, 3.896341], [2.806419, 5.534548, 3.895321], [8.354538, -2.76189, 4.23534], [8.331659, 0.05005, 3.877552], [8.424711, 2.805051, 3.889437], [3.10807, 6.466715, 14.024225], [8.042033, -0.856919, 14.023414], [7.485068, 3.124447, 14.027642], [9.753244, 1.417217, 14.379288], [3.66078, 2.483922, 14.026394], [7.846695, 1.101194, 12.123395], [1.707882, 2.289686, 12.123624], [9.442378, 3.319417, 12.122413], [3.304428, 4.508898, 12.123009], [8.362478, -2.769234, 12.046952], [9.755751, 1.411905, 10.141977], [3.614967, 2.545885, 10.142197], [3.048306, 6.414204, 10.139249], [8.104741, -0.806939, 10.142727], [7.53631, 3.060184, 10.140165], [3.306482, 4.506825, 8.159258], [5.575974, 2.800771, 8.233945], [7.845522, 1.100317, 8.16096], [1.708149, 2.289736, 8.161776], [9.445057, 3.316389, 8.156124], [8.044971, -0.854222, 6.261447], [7.487004, 3.119565, 6.254662], [9.750899, 1.405121, 5.899395], [3.663864, 2.482346, 6.257929], [3.112418, 6.468764, 6.257906], [2.846363, 0.024175, 16.393636], [8.302499, 5.576564, 16.388262], [5.583964, -0.038052, 16.388301], [8.361809, -2.767444, 16.034431], [5.56996, 5.638719, 16.392587], [4.185189, 1.455846, 18.302067], [7.022234, -1.375384, 18.280179], [4.126461, 6.98664, 18.297072], [6.973571, 4.143506, 18.299539], [4.184497, -1.378014, 18.367558], [5.572753, 2.798914, 0.019276], [5.594262, 5.564734, 0.017506], [2.765567, 0.008238, 0.019836], [8.39256, 5.603857, 0.02927], [5.57245, 0.029003, 0.024562], [6.968126, 4.129538, 2.000266], [4.197224, -1.375907, 1.918594], [4.163568, 1.469416, 1.994723], [7.007425, -1.363509, 1.983675], [4.147226, 6.969426, 1.992403], [8.328374, 5.588606, 3.881105], [5.592435, -0.052107, 3.880234], [5.576492, 2.796456, 4.246467], [5.578565, 5.645038, 3.896166], [2.850807, 0.0255, 3.894778], [5.895968, 0.892987, 14.023484], [5.252203, 4.712954, 14.025772], [1.914894, 0.339402, 14.027305], [4.180761, -1.3752, 14.380612], [9.23604, 5.270249, 14.023947], [5.06162, 6.671035, 12.124058], [7.278714, 5.074284, 12.123214], [3.871248, 0.532068, 12.124496], [6.090404, -1.0645, 12.1226], [5.574768, 2.803722, 12.048526], [4.182733, -1.376071, 10.140676], [9.186437, 5.331486, 10.141087], [5.832256, 0.842641, 10.142334], [5.31967, 4.763372, 10.140872], [1.965371, 0.273978, 10.141811], [6.091191, -1.063475, 8.159166], [8.362626, -2.76773, 8.237058], [5.06318, 6.670486, 8.156895], [7.281192, 5.072738, 8.158465], [3.871018, 0.532203, 8.159981], [5.256795, 4.710741, 6.257683], [1.912349, 0.339386, 6.256015], [4.187982, -1.377575, 5.903904], [9.238486, 5.268393, 6.257528], [5.890502, 0.889719, 6.251737]]}}, {"cell": "Σ5(100) twist boundary with one Ir", "site": "in place of one Pt, 0.1 Å from site 1, with like sites only 2.56 Å apart, 10 neighbours at 2.53–2.82 Å and the next at 3.58", "energy_from_the_grain_eV": 0.056, "k_mesh": [4, 4, 2], "energy_eV": -1253084.0953370498, "stress_GPa": [[2.6132, -0.0299, 0.0595], [-0.0299, 2.5569, -0.0734], [0.0595, -0.0734, -0.8434]], "total_site_moment_bohr_magnetons": 0.0, "start_made_by": "relaxation in the learned potential PET-OMat", "start_angstrom": {"symbols": ["Pt", "Pt", "Pt", "Pt", "Pt", "Pt", "Pt", "Pt", "Pt", "Pt", "Pt", "Pt", "Pt", "Pt", "Pt", "Pt", "Pt", "Pt", "Pt", "Pt", "Pt", "Pt", "Pt", "Pt", "Pt", "Pt", "Pt", "Pt", "Pt", "Pt", "Pt", "Pt", "Pt", "Pt", "Pt", "Pt", "Pt", "Pt", "Pt", "Pt", "Pt", "Pt", "Pt", "Pt", "Pt", "Pt", "Pt", "Pt", "Pt", "Pt", "Pt", "Pt", "Pt", "Pt", "Pt", "Pt", "Pt", "Pt", "Pt", "Pt", "Pt", "Pt", "Pt", "Pt", "Pt", "Pt", "Pt", "Pt", "Pt", "Pt", "Pt", "Pt", "Pt", "Pt", "Pt", "Pt", "Pt", "Pt", "Pt", "Pt", "Pt", "Pt", "Pt", "Pt", "Pt", "Pt", "Pt", "Pt", "Pt", "Pt", "Pt", "Pt", "Pt", "Pt", "Pt", "Pt", "Pt", "Pt", "Ir", "Pt"], "cell": [[8.357578, -2.785859, 0.0], [2.785859, 8.357578, 0.0], [0.0, 0.0, 20.254744]], "positions": [[8.424574, 2.80741, 16.385604], [2.73739, 2.788965, 16.390091], [2.806904, 5.526145, 16.386154], [5.577991, 2.800325, 16.034589], [8.358003, 0.069615, 16.390081], [9.760955, 4.242975, 18.289016], [4.246829, 4.190248, 18.290869], [6.920692, 1.400062, 18.291466], [1.403668, 1.347093, 18.29087], [1.40417, 4.19016, 18.367016], [8.367156, -2.778849, 0.018964], [8.37745, -0.014669, 0.017174], [8.348986, 2.783846, 0.018777], [2.820708, 2.803836, 0.01396], [2.790477, 5.601899, 0.018022], [1.39731, 1.340762, 1.995847], [9.765762, 1.397519, 1.914167], [9.76677, 4.24003, 2.004741], [4.253691, 4.185182, 1.9954], [6.917237, 1.397745, 1.994268], [2.736754, 2.775627, 3.885725], [2.818295, 5.507333, 3.901923], [8.341567, -2.781067, 4.287769], [8.356191, 0.066587, 3.890421], [8.435662, 2.786228, 3.889912], [3.107095, 6.469733, 14.021491], [8.038681, -0.852757, 14.021281], [7.480673, 3.13408, 14.023528], [9.750668, 1.41241, 14.380946], [3.664881, 2.486347, 14.021413], [7.843658, 1.106648, 12.117918], [1.707267, 2.295979, 12.11942], [9.435887, 3.323972, 12.120332], [3.293794, 4.514476, 12.11932], [8.360278, -2.759136, 12.045646], [9.744409, 1.431097, 10.123759], [3.608554, 2.556963, 10.137339], [3.039811, 6.42427, 10.140244], [8.103116, -0.793351, 10.137949], [7.524552, 3.06794, 10.141335], [3.288062, 4.520494, 8.153398], [5.568909, 2.815252, 8.227078], [7.844372, 1.113161, 8.141841], [1.698786, 2.297207, 8.150219], [9.423378, 3.349038, 8.150001], [8.007958, -0.870167, 6.245845], [7.502062, 3.176695, 6.245093], [9.74471, 1.393042, 5.900761], [3.657811, 2.481965, 6.254107], [3.049809, 6.494719, 6.259255], [2.854786, 0.023522, 16.388309], [8.308192, 5.57395, 16.387268], [5.593278, -0.046487, 16.386345], [8.363969, -2.772388, 16.032666], [5.57216, 5.645031, 16.389709], [4.187993, 1.454915, 18.290339], [7.028608, -1.382125, 18.291073], [4.13528, 6.972788, 18.291504], [6.97906, 4.13196, 18.289872], [4.189333, -1.384911, 18.366595], [5.584856, 2.79205, 0.016553], [5.600467, 5.557049, 0.020707], [2.774403, -0.006634, 0.0186], [8.392799, 5.58863, 0.018295], [5.568459, 0.025103, 0.020007], [6.992575, 4.13602, 2.007696], [4.202056, -1.396195, 1.935496], [4.185558, 1.448464, 1.995179], [7.023972, -1.392416, 2.007269], [4.137159, 6.971035, 2.001547], [8.34352, 5.5414, 3.965156], [5.588955, -0.051574, 3.902568], [5.589031, 2.805443, 4.250905], [5.585079, 5.639932, 3.892611], [2.84978, 0.014306, 3.897771], [5.899241, 0.901565, 14.025326], [5.24633, 4.71984, 14.025485], [1.912456, 0.3435, 14.02706], [4.181728, -1.370843, 14.377724], [9.23775, 5.273713, 14.019791], [5.055321, 6.678902, 12.121454], [7.273387, 5.083845, 12.124], [3.869233, 0.543255, 12.120795], [6.086086, -1.05106, 12.121172], [5.568401, 2.8122, 12.043509], [4.171083, -1.361889, 10.145064], [9.180632, 5.345051, 10.151663], [5.829702, 0.843844, 10.123351], [5.314692, 4.774941, 10.133325], [1.952539, 0.283758, 10.131978], [6.081386, -1.058221, 8.154349], [8.350232, -2.754394, 8.229427], [5.046016, 6.675054, 8.152744], [7.266035, 5.088025, 8.161586], [3.863269, 0.539587, 8.156407], [5.214296, 4.720203, 6.252046], [1.920831, 0.334966, 6.2614], [4.201664, -1.403588, 5.908357], [9.206336, 5.30754, 6.347178], [5.896142, 0.922949, 6.252955]]}, "relaxed_by_dft_angstrom": {"symbols": ["Pt", "Pt", "Pt", "Pt", "Pt", "Pt", "Pt", "Pt", "Pt", "Pt", "Pt", "Pt", "Pt", "Pt", "Pt", "Pt", "Pt", "Pt", "Pt", "Pt", "Pt", "Pt", "Pt", "Pt", "Pt", "Pt", "Pt", "Pt", "Pt", "Pt", "Pt", "Pt", "Pt", "Pt", "Pt", "Pt", "Pt", "Pt", "Pt", "Pt", "Pt", "Pt", "Pt", "Pt", "Pt", "Pt", "Pt", "Pt", "Pt", "Pt", "Pt", "Pt", "Pt", "Pt", "Pt", "Pt", "Pt", "Pt", "Pt", "Pt", "Pt", "Pt", "Pt", "Pt", "Pt", "Pt", "Pt", "Pt", "Pt", "Pt", "Pt", "Pt", "Pt", "Pt", "Pt", "Pt", "Pt", "Pt", "Pt", "Pt", "Pt", "Pt", "Pt", "Pt", "Pt", "Pt", "Pt", "Pt", "Pt", "Pt", "Pt", "Pt", "Pt", "Pt", "Pt", "Pt", "Pt", "Pt", "Ir", "Pt"], "cell": [[8.357578, -2.785859, 0.0], [2.785859, 8.357578, 0.0], [0.0, 0.0, 20.254744]], "positions": [[8.420081, 2.808173, 16.387596], [2.73777, 2.790671, 16.38807], [2.803775, 5.530053, 16.3893], [5.575921, 2.802707, 16.034385], [8.357391, 0.070481, 16.390154], [9.760212, 4.244131, 18.289093], [4.243131, 4.191391, 18.291676], [6.920677, 1.404253, 18.291118], [1.400908, 1.353046, 18.289689], [1.40429, 4.193336, 18.36733], [8.367161, -2.775106, 0.016996], [8.377015, -0.010154, 0.01598], [8.348137, 2.785864, 0.019698], [2.819781, 2.806928, 0.015529], [2.789318, 5.60559, 0.019244], [1.398198, 1.346263, 1.995652], [9.765221, 1.400029, 1.918793], [9.76742, 4.241933, 2.005812], [4.252091, 4.185677, 1.997603], [6.918012, 1.401398, 1.997527], [2.739769, 2.776078, 3.891139], [2.82066, 5.51154, 3.901888], [8.349059, -2.778507, 4.277859], [8.355938, 0.066297, 3.892834], [8.433629, 2.789756, 3.893701], [3.107002, 6.467315, 14.023639], [8.040256, -0.85082, 14.021955], [7.482385, 3.126553, 14.023587], [9.754905, 1.412896, 14.379573], [3.664869, 2.48759, 14.019537], [7.842121, 1.106983, 12.119379], [1.705034, 2.298293, 12.119971], [9.438532, 3.324047, 12.122424], [3.299316, 4.513312, 12.119815], [8.360333, -2.759122, 12.049172], [9.745313, 1.430665, 10.127705], [3.609, 2.555434, 10.138295], [3.040181, 6.424142, 10.141763], [8.101593, -0.795116, 10.139435], [7.525684, 3.067437, 10.137683], [3.289721, 4.517845, 8.156049], [5.569599, 2.813406, 8.228209], [7.845325, 1.108194, 8.141958], [1.698545, 2.294472, 8.154953], [9.426045, 3.346641, 8.147594], [8.015074, -0.870847, 6.245349], [7.495906, 3.159707, 6.246428], [9.755119, 1.391758, 5.902149], [3.659955, 2.480521, 6.258285], [3.048733, 6.495308, 6.260991], [2.849653, 0.024889, 16.38849], [8.305924, 5.574248, 16.387558], [5.590264, -0.043814, 16.38879], [8.36179, -2.76848, 16.031853], [5.569943, 5.643873, 16.390219], [4.186356, 1.456467, 18.288835], [7.025859, -1.3807, 18.289498], [4.135165, 6.976856, 18.291371], [6.975855, 4.135826, 18.290579], [4.187846, -1.382814, 18.365874], [5.583607, 2.794383, 0.016565], [5.59876, 5.559135, 0.019675], [2.772949, -0.002344, 0.015928], [8.392591, 5.589709, 0.017848], [5.569344, 0.029089, 0.01714], [6.990415, 4.138684, 2.00681], [4.200486, -1.392574, 1.929064], [4.186543, 1.449184, 1.995443], [7.024271, -1.387709, 2.002935], [4.139026, 6.973394, 2.000264], [8.342191, 5.547422, 3.956041], [5.58803, -0.05327, 3.901268], [5.587757, 2.805049, 4.252642], [5.590289, 5.637949, 3.895297], [2.84963, 0.011176, 3.89601], [5.892936, 0.896274, 14.024894], [5.252691, 4.718496, 14.02553], [1.9137, 0.342029, 14.026164], [4.182705, -1.372534, 14.378453], [9.235622, 5.273703, 14.0215], [5.055865, 6.67871, 12.123498], [7.271276, 5.080135, 12.12493], [3.868675, 0.541433, 12.119799], [6.085063, -1.056179, 12.122116], [5.57169, 2.806847, 12.04125], [4.171578, -1.366184, 10.141812], [9.177375, 5.340321, 10.153627], [5.83016, 0.840088, 10.12391], [5.314142, 4.774145, 10.133573], [1.952878, 0.283211, 10.136964], [6.085853, -1.066308, 8.151975], [8.347477, -2.755441, 8.230988], [5.043256, 6.679239, 8.152063], [7.267061, 5.085123, 8.151369], [3.864864, 0.539121, 8.161368], [5.215238, 4.719204, 6.254918], [1.924067, 0.335637, 6.260643], [4.200642, -1.403201, 5.915142], [9.212815, 5.298064, 6.321688], [5.892206, 0.910696, 6.255799]]}}], "run_times": ["r²SCAN equation of state in the DFT code (1 atoms): 10 s on 16 vCPUs (Intel Xeon).", "vibrations with the learned potential PET-OMat (108 atoms): 93 s on 16 vCPUs (AMD EPYC).", "search for sites, and vibrations, with the learned potential PET-OMat, 4 runs (88 to 108 atoms): 130 to 227 s each on 16 vCPUs (AMD EPYC, Intel Xeon).", "r²SCAN relaxation, 13 runs (88 to 108 atoms): 51 to 832 s each on 16 vCPUs (AMD EPYC, Intel Xeon).", "search for the boundary's structure with the learned potential PET-OMat, 3 runs (88 to 100 atoms): 73 to 100 s each on 16 vCPUs (AMD EPYC).", "r²SCAN relaxation, 2 runs (100 atoms): 262 to 461 s each on 60 vCPUs (AMD EPYC)."]}